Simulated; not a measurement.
{"series": "Added H atoms in amorphous Ga–Sn oxides", "what_changes": "Sn's share of the cations, with the O that keeps every cation fully oxidised, and the cells' size and rate of cooling where the members' names differ in them. Size alone can do as much as a cation, since In-rich cells of 60 metal atoms quenched 2 to 3% denser than those of 72. Films of In, Ga and Zn alone, but for In₂O₃ in its smaller cells, were quenched by another version of the learned potential", "about": "These values are gathered from the members' own records, and the series may have further members that aren't given here. A pair of members is compared in the methods that have both. The methods disagree on it if two put it in opposite orders, each by more than any stated margin, and it's otherwise too close to tell if one is within that margin. Signs are counted likewise. A percentage is null where the mean size is within the margin. Agreement between methods doesn't show that they're right.", "quantities": [{"quantity": "the share of sites that aren't at charge +1 with the Fermi level at the conduction edge, before any hop, in %", "methods_and_checks": [{"for": ["Ga₂O₃, in cells of 180 atoms, cooled at 10 K/ps"], "about": "Plane-wave PAW DFT, in periodic amorphous cells of about 72 metal atoms that a learned potential quenched and r²SCAN relaxed. r²SCAN found the structures, and the hybrids are single points there. DD-PBE0 has 1/ε∞ of exact exchange, and HISS is a double range-separated hybrid. \"HSE06, relaxed\" is no single point, but has each structure converged again in HSE06. At each charge DFT relaxed starting structures about the site, and for a full shell that stayed there a learned potential proposed more. The lowest form at the site was taken, which needn't be the lowest in the cell. Where hops were searched, it then settled, step by step, into any lower minimum that it reaches with its electrons kept, either over less than 0.2 eV or, if that minimum is no hop away, by a way no higher than its lowest hop. Values are for the settled form unless they say otherwise. H was searched throughout one sphere, of radius 3.5 Å about an O, so its forms lie at different places. At +1 it's a hydroxyl. At −1 it was searched as H⁻ on metal, and separately as a hydroxyl beside two electrons that metals trap within 4.2 Å of the H, and a level takes the lower of those in each method unless it says otherwise. That second search mostly began by drawing two metals together as the O between them made way. It had no learned potential, hops or settling, so how fast its form arises is unknown, and charge 0 wasn't started from it. A formation energy has the Fermi level at the conduction edge, counts O from ½O₂ and H from ½H₂ at rest, and has Kumagai and Oba's correction for a charge's images. A level (q/q′) is the Fermi level at which those charges tie. Levels are counted from the same method's conduction edge in the perfect cell, with its atoms at rest, so a negative one is in the gap and a positive one in the band. A site that traps nothing in r²SCAN counts as a donor in the hybrids too, in which no search was made. From each method's conduction edge, 29 levels lay on average 0.57 eV higher in r²SCAN than in the RPA with G₀W₀'s edge, and 0.40 higher in HSE06 (19 and 14% of G₀W₀'s gap). DD-PBE0's and HISS's differed from the RPA's by 2 and 5% of it (root mean squares), though their gaps are 17% wider. In a larger sample r²SCAN's offset from the RPA was about 60% greater in Ga₂O₃ than in In-rich films, and HSE06's 35% (from seven and eight levels), so both probably understate a fall in levels with Ga. Shallow forms may ionise in a larger cell, and are commonest in films with little Ga. We found no measured thermodynamic level or formation energy of this defect in an amorphous film, so those and their trends with composition are unchecked. r²SCAN and HSE06 make H a shallow donor in crystalline ZnO, In₂O₃ and β-Ga₂O₃, as H or muonium is observed to be, while DD-PBE0 and HISS put its (+1/−1) level 0.3 eV under β-Ga₂O₃'s conduction edge. In dense amorphous InGaZnO₄ each method makes the lowest H⁺ stabler than the lowest H⁻ up to the conduction edge, in all eight cells, and in HSE06 no neutral atom was stable at any of 58 sites, as measured carriers and muons imply. A hydroxyl beside two trapped electrons, which was searched after that check, is stabler than the cell's lowest H⁺ at the edge in one of them in DD-PBE0 and HISS, and in none in r²SCAN or HSE06. With no bar set, H⁻'s filled level there (at the 50 or so sites where it stood out from the valence band) was on average 27% shallower in HSE06 than a measured state that grows with H but may be OH's, and 3 to 6% deeper in HISS and DD-PBE0. Five of hydrogen's harmonic wavenumbers in crystalline ZnO and In₂O₃ were 5.3% from measured ones in r²SCAN (root mean square, with the stretches' anharmonicity taken out), which just misses our bar of 5%. HSE06's gap of amorphous InGaZnO₄ is 21% under measured ones, and DD-PBE0's and HISS's are 8 to 9% over."}, {"for": ["Ga:Sn = 1:1, in cells of 154 atoms, cooled at 30 K/ps", "SnO₂, in cells of 156 atoms, cooled at 30 K/ps"], "about": "Plane-wave PAW DFT, in periodic amorphous cells of 52 to 72 metal atoms that a learned potential quenched and r²SCAN relaxed. r²SCAN found the structures, and the hybrids are single points there. DD-PBE0 has 1/ε∞ of exact exchange, and HISS is a double range-separated hybrid. \"HSE06, relaxed\" is no single point, but has each structure converged again in HSE06. At each charge DFT relaxed starting structures about the site, and for a full shell that stayed there a learned potential proposed more. The lowest form at the site was taken, which needn't be the lowest in the cell. Where hops were searched, it then settled, step by step, into any lower minimum that it reaches with its electrons kept, either over less than 0.2 eV or, if that minimum is no hop away, by a way no higher than its lowest hop. Values are for the settled form unless they say otherwise. H was searched throughout one sphere, of radius 3.5 Å about an O, so its forms lie at different places. At +1 it's a hydroxyl. At −1 it was searched as H⁻ on metal, and separately as a hydroxyl beside two electrons that metals trap within 4.2 Å of the H, and a level takes the lower of those in each method unless it says otherwise. That second search mostly began by drawing two metals together as the O between them made way, or by making room for a lone pair on any Sn, Sb or Ge. It had no learned potential, hops or settling, so how fast its form arises is unknown, and charge 0 wasn't started from it. A formation energy has the Fermi level at the conduction edge, counts O from ½O₂ and H from ½H₂ at rest, and has Kumagai and Oba's correction for a charge's images. A level (q/q′) is the Fermi level at which those charges tie. Levels are counted from the same method's conduction edge in the perfect cell, with its atoms at rest, so a negative one is in the gap and a positive one in the band. A site that traps nothing in r²SCAN counts as a donor in the hybrids too, in which no search was made. A random sample of defects was repeated, across some tens of amorphous oxides of In or Sn with various other cations. From each method's conduction edge, 136 levels lay on average 0.53 eV higher in r²SCAN than in the RPA with G₀W₀'s edge, and 0.38 higher in HSE06 (20 and 14% of G₀W₀'s gap). DD-PBE0's and HISS's differed from the RPA's by 2 and 4% of it (root mean squares), though their gaps are 19 and 23% wider. None of those was a one-electron level, or that of a hydroxyl's own search. Shallow forms may ionise in a larger cell. Nothing that this method gives for defects in this film has been checked against measurements. Against six measured amorphous oxides with Sn or Mg, HSE06's gaps were on average 31% too narrow, and HISS's and DD-PBE0's 12 and 15% off (root mean squares). What follows is of the same method in oxides of In, Ga and Zn alone. We found no measured thermodynamic level or formation energy of this defect in an amorphous film, so those and their trends with composition are unchecked. r²SCAN and HSE06 make H a shallow donor in crystalline ZnO, In₂O₃ and β-Ga₂O₃, as H or muonium is observed to be, while DD-PBE0 and HISS put its (+1/−1) level 0.3 eV under β-Ga₂O₃'s conduction edge. In dense amorphous InGaZnO₄ each method makes the lowest H⁺ stabler than the lowest H⁻ up to the conduction edge, in all eight cells, and in HSE06 no neutral atom was stable at any of 58 sites, as measured carriers and muons imply. A hydroxyl beside two trapped electrons, which was searched after that check, is stabler than the cell's lowest H⁺ at the edge in one of them in DD-PBE0 and HISS, and in none in r²SCAN or HSE06. With no bar set, H⁻'s filled level there (at the 50 or so sites where it stood out from the valence band) was on average 27% shallower in HSE06 than a measured state that grows with H but may be OH's, and 3 to 6% deeper in HISS and DD-PBE0. Five of hydrogen's harmonic wavenumbers in crystalline ZnO and In₂O₃ were 5.3% from measured ones in r²SCAN (root mean square, with the stretches' anharmonicity taken out), which just misses our bar of 5%. HSE06's gap of amorphous InGaZnO₄ is 21% under measured ones, and DD-PBE0's and HISS's are 8 to 9% over."}], "members": [{"member": "Ga₂O₃, in cells of 180 atoms, cooled at 10 K/ps", "note": "Of 32 sites.", "r²SCAN": 6.0, "HSE06": 38.0, "DD-PBE0": 100.0, "HISS": 100.0}, {"member": "Ga:Sn = 1:1, in cells of 154 atoms, cooled at 30 K/ps", "note": "Of 12 sites.", "r²SCAN": 0.0, "HSE06": 0.0, "DD-PBE0": 33.0, "HISS": 25.0}, {"member": "SnO₂, in cells of 156 atoms, cooled at 30 K/ps", "note": "Of 18 sites.", "r²SCAN": 0.0, "HSE06": 0.0, "DD-PBE0": 0.0, "HISS": 0.0}], "agreement": {"margin": 20.0, "all methods": {"on_each_member's_sign": {"agree": 0, "disagree": 0, "too_close_to_tell": 3}, "on_each_pair's_order": {"agree": 0, "disagree": 0, "too_close_to_tell": 3}}, "HSE06 against r²SCAN": {"on_each_member's_sign": {"agree": 0, "disagree": 0, "too_close_to_tell": 3}, "on_each_pair's_order": {"agree": 0, "disagree": 0, "too_close_to_tell": 3}, "mean_difference": 10.7, "mean_absolute_difference_as_percent_of_the_mean_size": null, "mean_absolute_difference_in_changes_between_members_as_percent_of_their_mean_size": null}, "DD-PBE0 against r²SCAN": {"on_each_member's_sign": {"agree": 0, "disagree": 0, "too_close_to_tell": 3}, "on_each_pair's_order": {"agree": 0, "disagree": 0, "too_close_to_tell": 3}, "mean_difference": 42.3, "mean_absolute_difference_as_percent_of_the_mean_size": null, "mean_absolute_difference_in_changes_between_members_as_percent_of_their_mean_size": null}, "HISS against r²SCAN": {"on_each_member's_sign": {"agree": 0, "disagree": 0, "too_close_to_tell": 3}, "on_each_pair's_order": {"agree": 0, "disagree": 0, "too_close_to_tell": 3}, "mean_difference": 39.7, "mean_absolute_difference_as_percent_of_the_mean_size": null, "mean_absolute_difference_in_changes_between_members_as_percent_of_their_mean_size": null}}}, {"quantity": "the mean over sites of the level (+1/−1) from the conduction edge, in eV", "methods_and_checks": [{"for": ["Ga₂O₃, in cells of 180 atoms, cooled at 10 K/ps"], "about": "Plane-wave PAW DFT, in periodic amorphous cells of about 72 metal atoms that a learned potential quenched and r²SCAN relaxed. r²SCAN found the structures, and the hybrids are single points there. DD-PBE0 has 1/ε∞ of exact exchange, and HISS is a double range-separated hybrid. \"HSE06, relaxed\" is no single point, but has each structure converged again in HSE06. At each charge DFT relaxed starting structures about the site, and for a full shell that stayed there a learned potential proposed more. The lowest form at the site was taken, which needn't be the lowest in the cell. Where hops were searched, it then settled, step by step, into any lower minimum that it reaches with its electrons kept, either over less than 0.2 eV or, if that minimum is no hop away, by a way no higher than its lowest hop. Values are for the settled form unless they say otherwise. H was searched throughout one sphere, of radius 3.5 Å about an O, so its forms lie at different places. At +1 it's a hydroxyl. At −1 it was searched as H⁻ on metal, and separately as a hydroxyl beside two electrons that metals trap within 4.2 Å of the H, and a level takes the lower of those in each method unless it says otherwise. That second search mostly began by drawing two metals together as the O between them made way. It had no learned potential, hops or settling, so how fast its form arises is unknown, and charge 0 wasn't started from it. A formation energy has the Fermi level at the conduction edge, counts O from ½O₂ and H from ½H₂ at rest, and has Kumagai and Oba's correction for a charge's images. A level (q/q′) is the Fermi level at which those charges tie. Levels are counted from the same method's conduction edge in the perfect cell, with its atoms at rest, so a negative one is in the gap and a positive one in the band. A site that has no such form, as one that traps nothing, has no value. Two sites of a cell that give the same values, as where they lead to one form, count once. The methods share their sites, so they can agree on a difference that is only the sites' scatter, and the margin is only about one standard error of a difference. From each method's conduction edge, 29 levels lay on average 0.57 eV higher in r²SCAN than in the RPA with G₀W₀'s edge, and 0.40 higher in HSE06 (19 and 14% of G₀W₀'s gap). DD-PBE0's and HISS's differed from the RPA's by 2 and 5% of it (root mean squares), though their gaps are 17% wider. In a larger sample r²SCAN's offset from the RPA was about 60% greater in Ga₂O₃ than in In-rich films, and HSE06's 35% (from seven and eight levels), so both probably understate a fall in levels with Ga. Shallow forms may ionise in a larger cell, and are commonest in films with little Ga. We found no measured thermodynamic level or formation energy of this defect in an amorphous film, so those and their trends with composition are unchecked. r²SCAN and HSE06 make H a shallow donor in crystalline ZnO, In₂O₃ and β-Ga₂O₃, as H or muonium is observed to be, while DD-PBE0 and HISS put its (+1/−1) level 0.3 eV under β-Ga₂O₃'s conduction edge. In dense amorphous InGaZnO₄ each method makes the lowest H⁺ stabler than the lowest H⁻ up to the conduction edge, in all eight cells, and in HSE06 no neutral atom was stable at any of 58 sites, as measured carriers and muons imply. A hydroxyl beside two trapped electrons, which was searched after that check, is stabler than the cell's lowest H⁺ at the edge in one of them in DD-PBE0 and HISS, and in none in r²SCAN or HSE06. With no bar set, H⁻'s filled level there (at the 50 or so sites where it stood out from the valence band) was on average 27% shallower in HSE06 than a measured state that grows with H but may be OH's, and 3 to 6% deeper in HISS and DD-PBE0. Five of hydrogen's harmonic wavenumbers in crystalline ZnO and In₂O₃ were 5.3% from measured ones in r²SCAN (root mean square, with the stretches' anharmonicity taken out), which just misses our bar of 5%. HSE06's gap of amorphous InGaZnO₄ is 21% under measured ones, and DD-PBE0's and HISS's are 8 to 9% over."}, {"for": ["Ga:Sn = 1:1, in cells of 154 atoms, cooled at 30 K/ps", "SnO₂, in cells of 156 atoms, cooled at 30 K/ps"], "about": "Plane-wave PAW DFT, in periodic amorphous cells of 52 to 72 metal atoms that a learned potential quenched and r²SCAN relaxed. r²SCAN found the structures, and the hybrids are single points there. DD-PBE0 has 1/ε∞ of exact exchange, and HISS is a double range-separated hybrid. \"HSE06, relaxed\" is no single point, but has each structure converged again in HSE06. At each charge DFT relaxed starting structures about the site, and for a full shell that stayed there a learned potential proposed more. The lowest form at the site was taken, which needn't be the lowest in the cell. Where hops were searched, it then settled, step by step, into any lower minimum that it reaches with its electrons kept, either over less than 0.2 eV or, if that minimum is no hop away, by a way no higher than its lowest hop. Values are for the settled form unless they say otherwise. H was searched throughout one sphere, of radius 3.5 Å about an O, so its forms lie at different places. At +1 it's a hydroxyl. At −1 it was searched as H⁻ on metal, and separately as a hydroxyl beside two electrons that metals trap within 4.2 Å of the H, and a level takes the lower of those in each method unless it says otherwise. That second search mostly began by drawing two metals together as the O between them made way, or by making room for a lone pair on any Sn, Sb or Ge. It had no learned potential, hops or settling, so how fast its form arises is unknown, and charge 0 wasn't started from it. A formation energy has the Fermi level at the conduction edge, counts O from ½O₂ and H from ½H₂ at rest, and has Kumagai and Oba's correction for a charge's images. A level (q/q′) is the Fermi level at which those charges tie. Levels are counted from the same method's conduction edge in the perfect cell, with its atoms at rest, so a negative one is in the gap and a positive one in the band. A site that has no such form, as one that traps nothing, has no value. Two sites of a cell that give the same values, as where they lead to one form, count once. The methods share their sites, so they can agree on a difference that is only the sites' scatter, and the margin is only about one standard error of a difference. A random sample of defects was repeated, across some tens of amorphous oxides of In or Sn with various other cations. From each method's conduction edge, 136 levels lay on average 0.53 eV higher in r²SCAN than in the RPA with G₀W₀'s edge, and 0.38 higher in HSE06 (20 and 14% of G₀W₀'s gap). DD-PBE0's and HISS's differed from the RPA's by 2 and 4% of it (root mean squares), though their gaps are 19 and 23% wider. None of those was a one-electron level, or that of a hydroxyl's own search. Shallow forms may ionise in a larger cell. Nothing that this method gives for defects in this film has been checked against measurements. Against six measured amorphous oxides with Sn or Mg, HSE06's gaps were on average 31% too narrow, and HISS's and DD-PBE0's 12 and 15% off (root mean squares). What follows is of the same method in oxides of In, Ga and Zn alone. We found no measured thermodynamic level or formation energy of this defect in an amorphous film, so those and their trends with composition are unchecked. r²SCAN and HSE06 make H a shallow donor in crystalline ZnO, In₂O₃ and β-Ga₂O₃, as H or muonium is observed to be, while DD-PBE0 and HISS put its (+1/−1) level 0.3 eV under β-Ga₂O₃'s conduction edge. In dense amorphous InGaZnO₄ each method makes the lowest H⁺ stabler than the lowest H⁻ up to the conduction edge, in all eight cells, and in HSE06 no neutral atom was stable at any of 58 sites, as measured carriers and muons imply. A hydroxyl beside two trapped electrons, which was searched after that check, is stabler than the cell's lowest H⁺ at the edge in one of them in DD-PBE0 and HISS, and in none in r²SCAN or HSE06. With no bar set, H⁻'s filled level there (at the 50 or so sites where it stood out from the valence band) was on average 27% shallower in HSE06 than a measured state that grows with H but may be OH's, and 3 to 6% deeper in HISS and DD-PBE0. Five of hydrogen's harmonic wavenumbers in crystalline ZnO and In₂O₃ were 5.3% from measured ones in r²SCAN (root mean square, with the stretches' anharmonicity taken out), which just misses our bar of 5%. HSE06's gap of amorphous InGaZnO₄ is 21% under measured ones, and DD-PBE0's and HISS's are 8 to 9% over."}], "members": [{"member": "Ga₂O₃, in cells of 180 atoms, cooled at 10 K/ps", "note": "Over 30 of 32 sites, with a standard error of about 0.03.", "r²SCAN": 0.27, "HSE06": 0.04, "DD-PBE0": -0.48, "HISS": -0.33, "HSE06, relaxed": 0.01}, {"member": "Ga:Sn = 1:1, in cells of 154 atoms, cooled at 30 K/ps", "note": "Over 11 of 12 sites, with a standard error of about 0.05. At 5 of those 11 sites it rests on a form that is shallow in r²SCAN, with a filled level over the conduction edge or within 0.3 eV of it, and half or more of such forms ionised in a larger cell of an In–Ga–Zn oxide.", "r²SCAN": 0.64, "HSE06": 0.45, "DD-PBE0": 0.05, "HISS": 0.15, "HSE06, relaxed": 0.39}, {"member": "SnO₂, in cells of 156 atoms, cooled at 30 K/ps", "note": "Over 16 of 18 sites, with a standard error of about 0.06. At 7 of those 16 sites it rests on a form that is shallow in r²SCAN, with a filled level over the conduction edge or within 0.3 eV of it, and half or more of such forms ionised in a larger cell of an In–Ga–Zn oxide.", "r²SCAN": 0.98, "HSE06": 0.87, "DD-PBE0": 0.53, "HISS": 0.59, "HSE06, relaxed": 0.8}], "agreement": {"margin": 0.09, "all methods": {"on_each_member's_sign": {"agree": 1, "disagree": 1, "too_close_to_tell": 1}, "on_each_pair's_order": {"agree": 3, "disagree": 0}}, "HSE06 against r²SCAN": {"on_each_member's_sign": {"agree": 2, "disagree": 0, "too_close_to_tell": 1}, "on_each_pair's_order": {"agree": 3, "disagree": 0}, "mean_difference": -0.177, "mean_absolute_difference_as_percent_of_the_mean_size": 28.0, "mean_absolute_difference_in_changes_between_members_as_percent_of_their_mean_size": 16.9}, "DD-PBE0 against r²SCAN": {"on_each_member's_sign": {"agree": 1, "disagree": 1, "too_close_to_tell": 1}, "on_each_pair's_order": {"agree": 3, "disagree": 0}, "mean_difference": -0.597, "mean_absolute_difference_as_percent_of_the_mean_size": 94.7, "mean_absolute_difference_in_changes_between_members_as_percent_of_their_mean_size": 42.3}, "HISS against r²SCAN": {"on_each_member's_sign": {"agree": 2, "disagree": 1}, "on_each_pair's_order": {"agree": 3, "disagree": 0}, "mean_difference": -0.493, "mean_absolute_difference_as_percent_of_the_mean_size": 78.3, "mean_absolute_difference_in_changes_between_members_as_percent_of_their_mean_size": 29.6}, "HSE06, relaxed against r²SCAN": {"on_each_member's_sign": {"agree": 2, "disagree": 0, "too_close_to_tell": 1}, "on_each_pair's_order": {"agree": 3, "disagree": 0}, "mean_difference": -0.23, "mean_absolute_difference_as_percent_of_the_mean_size": 36.5, "mean_absolute_difference_in_changes_between_members_as_percent_of_their_mean_size": 11.3}}}, {"quantity": "the mean over sites of the level (+1/−1) from the conduction edge once each charge has made the most downhill of its lowest few hops, if any, in eV", "methods_and_checks": [{"for": ["Ga₂O₃, in cells of 180 atoms, cooled at 10 K/ps"], "about": "Plane-wave PAW DFT, in periodic amorphous cells of about 72 metal atoms that a learned potential quenched and r²SCAN relaxed. r²SCAN found the structures, and the hybrids are single points there. DD-PBE0 has 1/ε∞ of exact exchange, and HISS is a double range-separated hybrid. \"HSE06, relaxed\" is no single point, but has each structure converged again in HSE06. At each charge DFT relaxed starting structures about the site, and for a full shell that stayed there a learned potential proposed more. The lowest form at the site was taken, which needn't be the lowest in the cell. Where hops were searched, it then settled, step by step, into any lower minimum that it reaches with its electrons kept, either over less than 0.2 eV or, if that minimum is no hop away, by a way no higher than its lowest hop. Values are for the settled form unless they say otherwise. H was searched throughout one sphere, of radius 3.5 Å about an O, so its forms lie at different places. At +1 it's a hydroxyl. At −1 it was searched as H⁻ on metal, and separately as a hydroxyl beside two electrons that metals trap within 4.2 Å of the H, and a level takes the lower of those in each method unless it says otherwise. That second search mostly began by drawing two metals together as the O between them made way. It had no learned potential, hops or settling, so how fast its form arises is unknown, and charge 0 wasn't started from it. A formation energy has the Fermi level at the conduction edge, counts O from ½O₂ and H from ½H₂ at rest, and has Kumagai and Oba's correction for a charge's images. A level (q/q′) is the Fermi level at which those charges tie. Levels are counted from the same method's conduction edge in the perfect cell, with its atoms at rest, so a negative one is in the gap and a positive one in the band. A site that has no such form, as one that traps nothing, has no value. Two sites of a cell that give the same values, as where they lead to one form, count once. The methods share their sites, so they can agree on a difference that is only the sites' scatter, and the margin is only about one standard error of a difference. From each method's conduction edge, 29 levels lay on average 0.57 eV higher in r²SCAN than in the RPA with G₀W₀'s edge, and 0.40 higher in HSE06 (19 and 14% of G₀W₀'s gap). DD-PBE0's and HISS's differed from the RPA's by 2 and 5% of it (root mean squares), though their gaps are 17% wider. In a larger sample r²SCAN's offset from the RPA was about 60% greater in Ga₂O₃ than in In-rich films, and HSE06's 35% (from seven and eight levels), so both probably understate a fall in levels with Ga. Shallow forms may ionise in a larger cell, and are commonest in films with little Ga. We found no measured thermodynamic level or formation energy of this defect in an amorphous film, so those and their trends with composition are unchecked. r²SCAN and HSE06 make H a shallow donor in crystalline ZnO, In₂O₃ and β-Ga₂O₃, as H or muonium is observed to be, while DD-PBE0 and HISS put its (+1/−1) level 0.3 eV under β-Ga₂O₃'s conduction edge. In dense amorphous InGaZnO₄ each method makes the lowest H⁺ stabler than the lowest H⁻ up to the conduction edge, in all eight cells, and in HSE06 no neutral atom was stable at any of 58 sites, as measured carriers and muons imply. A hydroxyl beside two trapped electrons, which was searched after that check, is stabler than the cell's lowest H⁺ at the edge in one of them in DD-PBE0 and HISS, and in none in r²SCAN or HSE06. With no bar set, H⁻'s filled level there (at the 50 or so sites where it stood out from the valence band) was on average 27% shallower in HSE06 than a measured state that grows with H but may be OH's, and 3 to 6% deeper in HISS and DD-PBE0. Five of hydrogen's harmonic wavenumbers in crystalline ZnO and In₂O₃ were 5.3% from measured ones in r²SCAN (root mean square, with the stretches' anharmonicity taken out), which just misses our bar of 5%. HSE06's gap of amorphous InGaZnO₄ is 21% under measured ones, and DD-PBE0's and HISS's are 8 to 9% over."}, {"for": ["Ga:Sn = 1:1, in cells of 154 atoms, cooled at 30 K/ps", "SnO₂, in cells of 156 atoms, cooled at 30 K/ps"], "about": "Plane-wave PAW DFT, in periodic amorphous cells of 52 to 72 metal atoms that a learned potential quenched and r²SCAN relaxed. r²SCAN found the structures, and the hybrids are single points there. DD-PBE0 has 1/ε∞ of exact exchange, and HISS is a double range-separated hybrid. \"HSE06, relaxed\" is no single point, but has each structure converged again in HSE06. At each charge DFT relaxed starting structures about the site, and for a full shell that stayed there a learned potential proposed more. The lowest form at the site was taken, which needn't be the lowest in the cell. Where hops were searched, it then settled, step by step, into any lower minimum that it reaches with its electrons kept, either over less than 0.2 eV or, if that minimum is no hop away, by a way no higher than its lowest hop. Values are for the settled form unless they say otherwise. H was searched throughout one sphere, of radius 3.5 Å about an O, so its forms lie at different places. At +1 it's a hydroxyl. At −1 it was searched as H⁻ on metal, and separately as a hydroxyl beside two electrons that metals trap within 4.2 Å of the H, and a level takes the lower of those in each method unless it says otherwise. That second search mostly began by drawing two metals together as the O between them made way, or by making room for a lone pair on any Sn, Sb or Ge. It had no learned potential, hops or settling, so how fast its form arises is unknown, and charge 0 wasn't started from it. A formation energy has the Fermi level at the conduction edge, counts O from ½O₂ and H from ½H₂ at rest, and has Kumagai and Oba's correction for a charge's images. A level (q/q′) is the Fermi level at which those charges tie. Levels are counted from the same method's conduction edge in the perfect cell, with its atoms at rest, so a negative one is in the gap and a positive one in the band. A site that has no such form, as one that traps nothing, has no value. Two sites of a cell that give the same values, as where they lead to one form, count once. The methods share their sites, so they can agree on a difference that is only the sites' scatter, and the margin is only about one standard error of a difference. A random sample of defects was repeated, across some tens of amorphous oxides of In or Sn with various other cations. From each method's conduction edge, 136 levels lay on average 0.53 eV higher in r²SCAN than in the RPA with G₀W₀'s edge, and 0.38 higher in HSE06 (20 and 14% of G₀W₀'s gap). DD-PBE0's and HISS's differed from the RPA's by 2 and 4% of it (root mean squares), though their gaps are 19 and 23% wider. None of those was a one-electron level, or that of a hydroxyl's own search. Shallow forms may ionise in a larger cell. Nothing that this method gives for defects in this film has been checked against measurements. Against six measured amorphous oxides with Sn or Mg, HSE06's gaps were on average 31% too narrow, and HISS's and DD-PBE0's 12 and 15% off (root mean squares). What follows is of the same method in oxides of In, Ga and Zn alone. We found no measured thermodynamic level or formation energy of this defect in an amorphous film, so those and their trends with composition are unchecked. r²SCAN and HSE06 make H a shallow donor in crystalline ZnO, In₂O₃ and β-Ga₂O₃, as H or muonium is observed to be, while DD-PBE0 and HISS put its (+1/−1) level 0.3 eV under β-Ga₂O₃'s conduction edge. In dense amorphous InGaZnO₄ each method makes the lowest H⁺ stabler than the lowest H⁻ up to the conduction edge, in all eight cells, and in HSE06 no neutral atom was stable at any of 58 sites, as measured carriers and muons imply. A hydroxyl beside two trapped electrons, which was searched after that check, is stabler than the cell's lowest H⁺ at the edge in one of them in DD-PBE0 and HISS, and in none in r²SCAN or HSE06. With no bar set, H⁻'s filled level there (at the 50 or so sites where it stood out from the valence band) was on average 27% shallower in HSE06 than a measured state that grows with H but may be OH's, and 3 to 6% deeper in HISS and DD-PBE0. Five of hydrogen's harmonic wavenumbers in crystalline ZnO and In₂O₃ were 5.3% from measured ones in r²SCAN (root mean square, with the stretches' anharmonicity taken out), which just misses our bar of 5%. HSE06's gap of amorphous InGaZnO₄ is 21% under measured ones, and DD-PBE0's and HISS's are 8 to 9% over."}], "members": [{"member": "Ga₂O₃, in cells of 180 atoms, cooled at 10 K/ps", "note": "Over 30 of 32 sites, with a standard error of about 0.03.", "r²SCAN": 0.27, "HSE06": 0.04, "DD-PBE0": -0.48, "HISS": -0.32, "HSE06, relaxed": 0.01}, {"member": "Ga:Sn = 1:1, in cells of 154 atoms, cooled at 30 K/ps", "note": "Over 11 of 12 sites, with a standard error of about 0.05. At 5 of those 11 sites it rests on a form that is shallow in r²SCAN, with a filled level over the conduction edge or within 0.3 eV of it, and half or more of such forms ionised in a larger cell of an In–Ga–Zn oxide.", "r²SCAN": 0.63, "HSE06": 0.44, "DD-PBE0": 0.03, "HISS": 0.13, "HSE06, relaxed": 0.37}, {"member": "SnO₂, in cells of 156 atoms, cooled at 30 K/ps", "note": "Over 16 of 18 sites, with a standard error of about 0.07. At 7 of those 16 sites it rests on a form that is shallow in r²SCAN, with a filled level over the conduction edge or within 0.3 eV of it, and half or more of such forms ionised in a larger cell of an In–Ga–Zn oxide.", "r²SCAN": 0.99, "HSE06": 0.88, "DD-PBE0": 0.54, "HISS": 0.6, "HSE06, relaxed": 0.81}], "agreement": {"margin": 0.1, "all methods": {"on_each_member's_sign": {"agree": 1, "disagree": 1, "too_close_to_tell": 1}, "on_each_pair's_order": {"agree": 3, "disagree": 0}}, "HSE06 against r²SCAN": {"on_each_member's_sign": {"agree": 2, "disagree": 0, "too_close_to_tell": 1}, "on_each_pair's_order": {"agree": 3, "disagree": 0}, "mean_difference": -0.177, "mean_absolute_difference_as_percent_of_the_mean_size": 28.0, "mean_absolute_difference_in_changes_between_members_as_percent_of_their_mean_size": 16.7}, "DD-PBE0 against r²SCAN": {"on_each_member's_sign": {"agree": 1, "disagree": 1, "too_close_to_tell": 1}, "on_each_pair's_order": {"agree": 3, "disagree": 0}, "mean_difference": -0.6, "mean_absolute_difference_as_percent_of_the_mean_size": 95.2, "mean_absolute_difference_in_changes_between_members_as_percent_of_their_mean_size": 41.7}, "HISS against r²SCAN": {"on_each_member's_sign": {"agree": 2, "disagree": 1}, "on_each_pair's_order": {"agree": 3, "disagree": 0}, "mean_difference": -0.493, "mean_absolute_difference_as_percent_of_the_mean_size": 78.3, "mean_absolute_difference_in_changes_between_members_as_percent_of_their_mean_size": 27.8}, "HSE06, relaxed against r²SCAN": {"on_each_member's_sign": {"agree": 2, "disagree": 0, "too_close_to_tell": 1}, "on_each_pair's_order": {"agree": 3, "disagree": 0}, "mean_difference": -0.233, "mean_absolute_difference_as_percent_of_the_mean_size": 37.0, "mean_absolute_difference_in_changes_between_members_as_percent_of_their_mean_size": 11.1}}}, {"quantity": "the mean over sites of the formation energy at charge +1, in eV", "methods_and_checks": [{"for": ["Ga₂O₃, in cells of 180 atoms, cooled at 10 K/ps"], "about": "Plane-wave PAW DFT, in periodic amorphous cells of about 72 metal atoms that a learned potential quenched and r²SCAN relaxed. r²SCAN found the structures, and the hybrids are single points there. DD-PBE0 has 1/ε∞ of exact exchange, and HISS is a double range-separated hybrid. \"HSE06, relaxed\" is no single point, but has each structure converged again in HSE06. At each charge DFT relaxed starting structures about the site, and for a full shell that stayed there a learned potential proposed more. The lowest form at the site was taken, which needn't be the lowest in the cell. Where hops were searched, it then settled, step by step, into any lower minimum that it reaches with its electrons kept, either over less than 0.2 eV or, if that minimum is no hop away, by a way no higher than its lowest hop. Values are for the settled form unless they say otherwise. H was searched throughout one sphere, of radius 3.5 Å about an O, so its forms lie at different places. At +1 it's a hydroxyl. At −1 it was searched as H⁻ on metal, and separately as a hydroxyl beside two electrons that metals trap within 4.2 Å of the H, and a level takes the lower of those in each method unless it says otherwise. That second search mostly began by drawing two metals together as the O between them made way. It had no learned potential, hops or settling, so how fast its form arises is unknown, and charge 0 wasn't started from it. A formation energy has the Fermi level at the conduction edge, counts O from ½O₂ and H from ½H₂ at rest, and has Kumagai and Oba's correction for a charge's images. A level (q/q′) is the Fermi level at which those charges tie. Levels are counted from the same method's conduction edge in the perfect cell, with its atoms at rest, so a negative one is in the gap and a positive one in the band. A site that has no such form, as one that traps nothing, has no value. Two sites of a cell that give the same values, as where they lead to one form, count once. The methods share their sites, so they can agree on a difference that is only the sites' scatter, and the margin is only about one standard error of a difference. From each method's conduction edge, 29 levels lay on average 0.57 eV higher in r²SCAN than in the RPA with G₀W₀'s edge, and 0.40 higher in HSE06 (19 and 14% of G₀W₀'s gap). DD-PBE0's and HISS's differed from the RPA's by 2 and 5% of it (root mean squares), though their gaps are 17% wider. In a larger sample r²SCAN's offset from the RPA was about 60% greater in Ga₂O₃ than in In-rich films, and HSE06's 35% (from seven and eight levels), so both probably understate a fall in levels with Ga. Shallow forms may ionise in a larger cell, and are commonest in films with little Ga. We found no measured thermodynamic level or formation energy of this defect in an amorphous film, so those and their trends with composition are unchecked. r²SCAN and HSE06 make H a shallow donor in crystalline ZnO, In₂O₃ and β-Ga₂O₃, as H or muonium is observed to be, while DD-PBE0 and HISS put its (+1/−1) level 0.3 eV under β-Ga₂O₃'s conduction edge. In dense amorphous InGaZnO₄ each method makes the lowest H⁺ stabler than the lowest H⁻ up to the conduction edge, in all eight cells, and in HSE06 no neutral atom was stable at any of 58 sites, as measured carriers and muons imply. A hydroxyl beside two trapped electrons, which was searched after that check, is stabler than the cell's lowest H⁺ at the edge in one of them in DD-PBE0 and HISS, and in none in r²SCAN or HSE06. With no bar set, H⁻'s filled level there (at the 50 or so sites where it stood out from the valence band) was on average 27% shallower in HSE06 than a measured state that grows with H but may be OH's, and 3 to 6% deeper in HISS and DD-PBE0. Five of hydrogen's harmonic wavenumbers in crystalline ZnO and In₂O₃ were 5.3% from measured ones in r²SCAN (root mean square, with the stretches' anharmonicity taken out), which just misses our bar of 5%. HSE06's gap of amorphous InGaZnO₄ is 21% under measured ones, and DD-PBE0's and HISS's are 8 to 9% over."}, {"for": ["Ga:Sn = 1:1, in cells of 154 atoms, cooled at 30 K/ps", "SnO₂, in cells of 156 atoms, cooled at 30 K/ps"], "about": "Plane-wave PAW DFT, in periodic amorphous cells of 52 to 72 metal atoms that a learned potential quenched and r²SCAN relaxed. r²SCAN found the structures, and the hybrids are single points there. DD-PBE0 has 1/ε∞ of exact exchange, and HISS is a double range-separated hybrid. \"HSE06, relaxed\" is no single point, but has each structure converged again in HSE06. At each charge DFT relaxed starting structures about the site, and for a full shell that stayed there a learned potential proposed more. The lowest form at the site was taken, which needn't be the lowest in the cell. Where hops were searched, it then settled, step by step, into any lower minimum that it reaches with its electrons kept, either over less than 0.2 eV or, if that minimum is no hop away, by a way no higher than its lowest hop. Values are for the settled form unless they say otherwise. H was searched throughout one sphere, of radius 3.5 Å about an O, so its forms lie at different places. At +1 it's a hydroxyl. At −1 it was searched as H⁻ on metal, and separately as a hydroxyl beside two electrons that metals trap within 4.2 Å of the H, and a level takes the lower of those in each method unless it says otherwise. That second search mostly began by drawing two metals together as the O between them made way, or by making room for a lone pair on any Sn, Sb or Ge. It had no learned potential, hops or settling, so how fast its form arises is unknown, and charge 0 wasn't started from it. A formation energy has the Fermi level at the conduction edge, counts O from ½O₂ and H from ½H₂ at rest, and has Kumagai and Oba's correction for a charge's images. A level (q/q′) is the Fermi level at which those charges tie. Levels are counted from the same method's conduction edge in the perfect cell, with its atoms at rest, so a negative one is in the gap and a positive one in the band. A site that has no such form, as one that traps nothing, has no value. Two sites of a cell that give the same values, as where they lead to one form, count once. The methods share their sites, so they can agree on a difference that is only the sites' scatter, and the margin is only about one standard error of a difference. A random sample of defects was repeated, across some tens of amorphous oxides of In or Sn with various other cations. From each method's conduction edge, 136 levels lay on average 0.53 eV higher in r²SCAN than in the RPA with G₀W₀'s edge, and 0.38 higher in HSE06 (20 and 14% of G₀W₀'s gap). DD-PBE0's and HISS's differed from the RPA's by 2 and 4% of it (root mean squares), though their gaps are 19 and 23% wider. None of those was a one-electron level, or that of a hydroxyl's own search. Shallow forms may ionise in a larger cell. Nothing that this method gives for defects in this film has been checked against measurements. Against six measured amorphous oxides with Sn or Mg, HSE06's gaps were on average 31% too narrow, and HISS's and DD-PBE0's 12 and 15% off (root mean squares). What follows is of the same method in oxides of In, Ga and Zn alone. We found no measured thermodynamic level or formation energy of this defect in an amorphous film, so those and their trends with composition are unchecked. r²SCAN and HSE06 make H a shallow donor in crystalline ZnO, In₂O₃ and β-Ga₂O₃, as H or muonium is observed to be, while DD-PBE0 and HISS put its (+1/−1) level 0.3 eV under β-Ga₂O₃'s conduction edge. In dense amorphous InGaZnO₄ each method makes the lowest H⁺ stabler than the lowest H⁻ up to the conduction edge, in all eight cells, and in HSE06 no neutral atom was stable at any of 58 sites, as measured carriers and muons imply. A hydroxyl beside two trapped electrons, which was searched after that check, is stabler than the cell's lowest H⁺ at the edge in one of them in DD-PBE0 and HISS, and in none in r²SCAN or HSE06. With no bar set, H⁻'s filled level there (at the 50 or so sites where it stood out from the valence band) was on average 27% shallower in HSE06 than a measured state that grows with H but may be OH's, and 3 to 6% deeper in HISS and DD-PBE0. Five of hydrogen's harmonic wavenumbers in crystalline ZnO and In₂O₃ were 5.3% from measured ones in r²SCAN (root mean square, with the stretches' anharmonicity taken out), which just misses our bar of 5%. HSE06's gap of amorphous InGaZnO₄ is 21% under measured ones, and DD-PBE0's and HISS's are 8 to 9% over."}], "members": [{"member": "Ga₂O₃, in cells of 180 atoms, cooled at 10 K/ps", "note": "Over 31 of 32 sites, with a standard error of about 0.04.", "r²SCAN": -0.06, "HSE06": 0.17, "DD-PBE0": 0.69, "HISS": 0.53, "HSE06, relaxed": 0.2}, {"member": "Ga:Sn = 1:1, in cells of 154 atoms, cooled at 30 K/ps", "note": "Over 11 of 12 sites, with a standard error of about 0.06.", "r²SCAN": -1.03, "HSE06": -0.9, "DD-PBE0": -0.5, "HISS": -0.6, "HSE06, relaxed": -0.83}, {"member": "SnO₂, in cells of 156 atoms, cooled at 30 K/ps", "note": "Over 18 of 18 sites, with a standard error of about 0.07.", "r²SCAN": -1.64, "HSE06": -1.55, "DD-PBE0": -1.22, "HISS": -1.25, "HSE06, relaxed": -1.49}], "agreement": {"margin": 0.1, "all methods": {"on_each_member's_sign": {"agree": 2, "disagree": 0, "too_close_to_tell": 1}, "on_each_pair's_order": {"agree": 3, "disagree": 0}}, "HSE06 against r²SCAN": {"on_each_member's_sign": {"agree": 2, "disagree": 0, "too_close_to_tell": 1}, "on_each_pair's_order": {"agree": 3, "disagree": 0}, "mean_difference": 0.15, "mean_absolute_difference_as_percent_of_the_mean_size": 16.5, "mean_absolute_difference_in_changes_between_members_as_percent_of_their_mean_size": 8.9}, "DD-PBE0 against r²SCAN": {"on_each_member's_sign": {"agree": 2, "disagree": 0, "too_close_to_tell": 1}, "on_each_pair's_order": {"agree": 3, "disagree": 0}, "mean_difference": 0.567, "mean_absolute_difference_as_percent_of_the_mean_size": 62.3, "mean_absolute_difference_in_changes_between_members_as_percent_of_their_mean_size": 20.9}, "HISS against r²SCAN": {"on_each_member's_sign": {"agree": 2, "disagree": 0, "too_close_to_tell": 1}, "on_each_pair's_order": {"agree": 3, "disagree": 0}, "mean_difference": 0.47, "mean_absolute_difference_as_percent_of_the_mean_size": 51.6, "mean_absolute_difference_in_changes_between_members_as_percent_of_their_mean_size": 12.7}, "HSE06, relaxed against r²SCAN": {"on_each_member's_sign": {"agree": 2, "disagree": 0, "too_close_to_tell": 1}, "on_each_pair's_order": {"agree": 3, "disagree": 0}, "mean_difference": 0.203, "mean_absolute_difference_as_percent_of_the_mean_size": 22.3, "mean_absolute_difference_in_changes_between_members_as_percent_of_their_mean_size": 7.0}}}, {"quantity": "the mean over sites of the formation energy at charge −1, in eV", "methods_and_checks": [{"for": ["Ga₂O₃, in cells of 180 atoms, cooled at 10 K/ps"], "about": "Plane-wave PAW DFT, in periodic amorphous cells of about 72 metal atoms that a learned potential quenched and r²SCAN relaxed. r²SCAN found the structures, and the hybrids are single points there. DD-PBE0 has 1/ε∞ of exact exchange, and HISS is a double range-separated hybrid. \"HSE06, relaxed\" is no single point, but has each structure converged again in HSE06. At each charge DFT relaxed starting structures about the site, and for a full shell that stayed there a learned potential proposed more. The lowest form at the site was taken, which needn't be the lowest in the cell. Where hops were searched, it then settled, step by step, into any lower minimum that it reaches with its electrons kept, either over less than 0.2 eV or, if that minimum is no hop away, by a way no higher than its lowest hop. Values are for the settled form unless they say otherwise. H was searched throughout one sphere, of radius 3.5 Å about an O, so its forms lie at different places. At +1 it's a hydroxyl. At −1 it was searched as H⁻ on metal, and separately as a hydroxyl beside two electrons that metals trap within 4.2 Å of the H, and a level takes the lower of those in each method unless it says otherwise. That second search mostly began by drawing two metals together as the O between them made way. It had no learned potential, hops or settling, so how fast its form arises is unknown, and charge 0 wasn't started from it. A formation energy has the Fermi level at the conduction edge, counts O from ½O₂ and H from ½H₂ at rest, and has Kumagai and Oba's correction for a charge's images. A level (q/q′) is the Fermi level at which those charges tie. Levels are counted from the same method's conduction edge in the perfect cell, with its atoms at rest, so a negative one is in the gap and a positive one in the band. A site that has no such form, as one that traps nothing, has no value. Two sites of a cell that give the same values, as where they lead to one form, count once. The methods share their sites, so they can agree on a difference that is only the sites' scatter, and the margin is only about one standard error of a difference. From each method's conduction edge, 29 levels lay on average 0.57 eV higher in r²SCAN than in the RPA with G₀W₀'s edge, and 0.40 higher in HSE06 (19 and 14% of G₀W₀'s gap). DD-PBE0's and HISS's differed from the RPA's by 2 and 5% of it (root mean squares), though their gaps are 17% wider. In a larger sample r²SCAN's offset from the RPA was about 60% greater in Ga₂O₃ than in In-rich films, and HSE06's 35% (from seven and eight levels), so both probably understate a fall in levels with Ga. Shallow forms may ionise in a larger cell, and are commonest in films with little Ga. We found no measured thermodynamic level or formation energy of this defect in an amorphous film, so those and their trends with composition are unchecked. r²SCAN and HSE06 make H a shallow donor in crystalline ZnO, In₂O₃ and β-Ga₂O₃, as H or muonium is observed to be, while DD-PBE0 and HISS put its (+1/−1) level 0.3 eV under β-Ga₂O₃'s conduction edge. In dense amorphous InGaZnO₄ each method makes the lowest H⁺ stabler than the lowest H⁻ up to the conduction edge, in all eight cells, and in HSE06 no neutral atom was stable at any of 58 sites, as measured carriers and muons imply. A hydroxyl beside two trapped electrons, which was searched after that check, is stabler than the cell's lowest H⁺ at the edge in one of them in DD-PBE0 and HISS, and in none in r²SCAN or HSE06. With no bar set, H⁻'s filled level there (at the 50 or so sites where it stood out from the valence band) was on average 27% shallower in HSE06 than a measured state that grows with H but may be OH's, and 3 to 6% deeper in HISS and DD-PBE0. Five of hydrogen's harmonic wavenumbers in crystalline ZnO and In₂O₃ were 5.3% from measured ones in r²SCAN (root mean square, with the stretches' anharmonicity taken out), which just misses our bar of 5%. HSE06's gap of amorphous InGaZnO₄ is 21% under measured ones, and DD-PBE0's and HISS's are 8 to 9% over."}, {"for": ["Ga:Sn = 1:1, in cells of 154 atoms, cooled at 30 K/ps", "SnO₂, in cells of 156 atoms, cooled at 30 K/ps"], "about": "Plane-wave PAW DFT, in periodic amorphous cells of 52 to 72 metal atoms that a learned potential quenched and r²SCAN relaxed. r²SCAN found the structures, and the hybrids are single points there. DD-PBE0 has 1/ε∞ of exact exchange, and HISS is a double range-separated hybrid. \"HSE06, relaxed\" is no single point, but has each structure converged again in HSE06. At each charge DFT relaxed starting structures about the site, and for a full shell that stayed there a learned potential proposed more. The lowest form at the site was taken, which needn't be the lowest in the cell. Where hops were searched, it then settled, step by step, into any lower minimum that it reaches with its electrons kept, either over less than 0.2 eV or, if that minimum is no hop away, by a way no higher than its lowest hop. Values are for the settled form unless they say otherwise. H was searched throughout one sphere, of radius 3.5 Å about an O, so its forms lie at different places. At +1 it's a hydroxyl. At −1 it was searched as H⁻ on metal, and separately as a hydroxyl beside two electrons that metals trap within 4.2 Å of the H, and a level takes the lower of those in each method unless it says otherwise. That second search mostly began by drawing two metals together as the O between them made way, or by making room for a lone pair on any Sn, Sb or Ge. It had no learned potential, hops or settling, so how fast its form arises is unknown, and charge 0 wasn't started from it. A formation energy has the Fermi level at the conduction edge, counts O from ½O₂ and H from ½H₂ at rest, and has Kumagai and Oba's correction for a charge's images. A level (q/q′) is the Fermi level at which those charges tie. Levels are counted from the same method's conduction edge in the perfect cell, with its atoms at rest, so a negative one is in the gap and a positive one in the band. A site that has no such form, as one that traps nothing, has no value. Two sites of a cell that give the same values, as where they lead to one form, count once. The methods share their sites, so they can agree on a difference that is only the sites' scatter, and the margin is only about one standard error of a difference. A random sample of defects was repeated, across some tens of amorphous oxides of In or Sn with various other cations. From each method's conduction edge, 136 levels lay on average 0.53 eV higher in r²SCAN than in the RPA with G₀W₀'s edge, and 0.38 higher in HSE06 (20 and 14% of G₀W₀'s gap). DD-PBE0's and HISS's differed from the RPA's by 2 and 4% of it (root mean squares), though their gaps are 19 and 23% wider. None of those was a one-electron level, or that of a hydroxyl's own search. Shallow forms may ionise in a larger cell. Nothing that this method gives for defects in this film has been checked against measurements. Against six measured amorphous oxides with Sn or Mg, HSE06's gaps were on average 31% too narrow, and HISS's and DD-PBE0's 12 and 15% off (root mean squares). What follows is of the same method in oxides of In, Ga and Zn alone. We found no measured thermodynamic level or formation energy of this defect in an amorphous film, so those and their trends with composition are unchecked. r²SCAN and HSE06 make H a shallow donor in crystalline ZnO, In₂O₃ and β-Ga₂O₃, as H or muonium is observed to be, while DD-PBE0 and HISS put its (+1/−1) level 0.3 eV under β-Ga₂O₃'s conduction edge. In dense amorphous InGaZnO₄ each method makes the lowest H⁺ stabler than the lowest H⁻ up to the conduction edge, in all eight cells, and in HSE06 no neutral atom was stable at any of 58 sites, as measured carriers and muons imply. A hydroxyl beside two trapped electrons, which was searched after that check, is stabler than the cell's lowest H⁺ at the edge in one of them in DD-PBE0 and HISS, and in none in r²SCAN or HSE06. With no bar set, H⁻'s filled level there (at the 50 or so sites where it stood out from the valence band) was on average 27% shallower in HSE06 than a measured state that grows with H but may be OH's, and 3 to 6% deeper in HISS and DD-PBE0. Five of hydrogen's harmonic wavenumbers in crystalline ZnO and In₂O₃ were 5.3% from measured ones in r²SCAN (root mean square, with the stretches' anharmonicity taken out), which just misses our bar of 5%. HSE06's gap of amorphous InGaZnO₄ is 21% under measured ones, and DD-PBE0's and HISS's are 8 to 9% over."}], "members": [{"member": "Ga₂O₃, in cells of 180 atoms, cooled at 10 K/ps", "note": "Over 30 of 32 sites, with a standard error of about 0.06.", "r²SCAN": 0.49, "HSE06": 0.26, "DD-PBE0": -0.27, "HISS": -0.11, "HSE06, relaxed": 0.24}, {"member": "Ga:Sn = 1:1, in cells of 154 atoms, cooled at 30 K/ps", "note": "Over 12 of 12 sites, with a standard error of about 0.12. At 6 of those 12 sites it rests on a form that is shallow in r²SCAN, with a filled level over the conduction edge or within 0.3 eV of it, and half or more of such forms ionised in a larger cell of an In–Ga–Zn oxide.", "r²SCAN": 0.28, "HSE06": 0.02, "DD-PBE0": -0.38, "HISS": -0.28, "HSE06, relaxed": -0.03}, {"member": "SnO₂, in cells of 156 atoms, cooled at 30 K/ps", "note": "Over 16 of 18 sites, with a standard error of about 0.11. At 7 of those 16 sites it rests on a form that is shallow in r²SCAN, with a filled level over the conduction edge or within 0.3 eV of it, and half or more of such forms ionised in a larger cell of an In–Ga–Zn oxide.", "r²SCAN": 0.35, "HSE06": 0.2, "DD-PBE0": -0.13, "HISS": -0.05, "HSE06, relaxed": 0.13}], "agreement": {"margin": 0.17, "all methods": {"on_each_member's_sign": {"agree": 0, "disagree": 2, "too_close_to_tell": 1}, "on_each_pair's_order": {"agree": 0, "disagree": 0, "too_close_to_tell": 3}}, "HSE06 against r²SCAN": {"on_each_member's_sign": {"agree": 2, "disagree": 0, "too_close_to_tell": 1}, "on_each_pair's_order": {"agree": 1, "disagree": 0, "too_close_to_tell": 2}, "mean_difference": -0.213, "mean_absolute_difference_as_percent_of_the_mean_size": 57.1, "mean_absolute_difference_in_changes_between_members_as_percent_of_their_mean_size": null}, "DD-PBE0 against r²SCAN": {"on_each_member's_sign": {"agree": 0, "disagree": 2, "too_close_to_tell": 1}, "on_each_pair's_order": {"agree": 0, "disagree": 0, "too_close_to_tell": 3}, "mean_difference": -0.633, "mean_absolute_difference_as_percent_of_the_mean_size": 169.6, "mean_absolute_difference_in_changes_between_members_as_percent_of_their_mean_size": null}, "HISS against r²SCAN": {"on_each_member's_sign": {"agree": 0, "disagree": 1, "too_close_to_tell": 2}, "on_each_pair's_order": {"agree": 0, "disagree": 0, "too_close_to_tell": 3}, "mean_difference": -0.52, "mean_absolute_difference_as_percent_of_the_mean_size": 139.3, "mean_absolute_difference_in_changes_between_members_as_percent_of_their_mean_size": null}, "HSE06, relaxed against r²SCAN": {"on_each_member's_sign": {"agree": 1, "disagree": 0, "too_close_to_tell": 2}, "on_each_pair's_order": {"agree": 1, "disagree": 0, "too_close_to_tell": 2}, "mean_difference": -0.26, "mean_absolute_difference_as_percent_of_the_mean_size": 69.6, "mean_absolute_difference_in_changes_between_members_as_percent_of_their_mean_size": null}}}, {"quantity": "the mean over sites of the highest filled Kohn–Sham level with over 8% on H, where that is near or over the valence edge, at charge −1, from the conduction edge, in eV", "methods_and_checks": [{"for": ["Ga₂O₃, in cells of 180 atoms, cooled at 10 K/ps"], "about": "Plane-wave PAW DFT, in periodic amorphous cells of about 72 metal atoms that a learned potential quenched and r²SCAN relaxed. r²SCAN found the structures, and the hybrids are single points there. DD-PBE0 has 1/ε∞ of exact exchange, and HISS is a double range-separated hybrid. \"HSE06, relaxed\" is no single point, but has each structure converged again in HSE06. At each charge DFT relaxed starting structures about the site, and for a full shell that stayed there a learned potential proposed more. The lowest form at the site was taken, which needn't be the lowest in the cell. Where hops were searched, it then settled, step by step, into any lower minimum that it reaches with its electrons kept, either over less than 0.2 eV or, if that minimum is no hop away, by a way no higher than its lowest hop. Values are for the settled form unless they say otherwise. H was searched throughout one sphere, of radius 3.5 Å about an O, so its forms lie at different places. At +1 it's a hydroxyl. At −1 it was searched as H⁻ on metal, and separately as a hydroxyl beside two electrons that metals trap within 4.2 Å of the H, and a level takes the lower of those in each method unless it says otherwise. That second search mostly began by drawing two metals together as the O between them made way. It had no learned potential, hops or settling, so how fast its form arises is unknown, and charge 0 wasn't started from it. A formation energy has the Fermi level at the conduction edge, counts O from ½O₂ and H from ½H₂ at rest, and has Kumagai and Oba's correction for a charge's images. A level (q/q′) is the Fermi level at which those charges tie. Levels are counted from the same method's conduction edge in the perfect cell, with its atoms at rest, so a negative one is in the gap and a positive one in the band. A site that has no such form, as one that traps nothing, has no value. Two sites of a cell that give the same values, as where they lead to one form, count once. The methods share their sites, so they can agree on a difference that is only the sites' scatter, and the margin is only about one standard error of a difference. From each method's conduction edge, 29 levels lay on average 0.57 eV higher in r²SCAN than in the RPA with G₀W₀'s edge, and 0.40 higher in HSE06 (19 and 14% of G₀W₀'s gap). DD-PBE0's and HISS's differed from the RPA's by 2 and 5% of it (root mean squares), though their gaps are 17% wider. In a larger sample r²SCAN's offset from the RPA was about 60% greater in Ga₂O₃ than in In-rich films, and HSE06's 35% (from seven and eight levels), so both probably understate a fall in levels with Ga. Shallow forms may ionise in a larger cell, and are commonest in films with little Ga. We found no measured thermodynamic level or formation energy of this defect in an amorphous film, so those and their trends with composition are unchecked. r²SCAN and HSE06 make H a shallow donor in crystalline ZnO, In₂O₃ and β-Ga₂O₃, as H or muonium is observed to be, while DD-PBE0 and HISS put its (+1/−1) level 0.3 eV under β-Ga₂O₃'s conduction edge. In dense amorphous InGaZnO₄ each method makes the lowest H⁺ stabler than the lowest H⁻ up to the conduction edge, in all eight cells, and in HSE06 no neutral atom was stable at any of 58 sites, as measured carriers and muons imply. A hydroxyl beside two trapped electrons, which was searched after that check, is stabler than the cell's lowest H⁺ at the edge in one of them in DD-PBE0 and HISS, and in none in r²SCAN or HSE06. With no bar set, H⁻'s filled level there (at the 50 or so sites where it stood out from the valence band) was on average 27% shallower in HSE06 than a measured state that grows with H but may be OH's, and 3 to 6% deeper in HISS and DD-PBE0. Five of hydrogen's harmonic wavenumbers in crystalline ZnO and In₂O₃ were 5.3% from measured ones in r²SCAN (root mean square, with the stretches' anharmonicity taken out), which just misses our bar of 5%. HSE06's gap of amorphous InGaZnO₄ is 21% under measured ones, and DD-PBE0's and HISS's are 8 to 9% over."}, {"for": ["Ga:Sn = 1:1, in cells of 154 atoms, cooled at 30 K/ps", "SnO₂, in cells of 156 atoms, cooled at 30 K/ps"], "about": "Plane-wave PAW DFT, in periodic amorphous cells of 52 to 72 metal atoms that a learned potential quenched and r²SCAN relaxed. r²SCAN found the structures, and the hybrids are single points there. DD-PBE0 has 1/ε∞ of exact exchange, and HISS is a double range-separated hybrid. \"HSE06, relaxed\" is no single point, but has each structure converged again in HSE06. At each charge DFT relaxed starting structures about the site, and for a full shell that stayed there a learned potential proposed more. The lowest form at the site was taken, which needn't be the lowest in the cell. Where hops were searched, it then settled, step by step, into any lower minimum that it reaches with its electrons kept, either over less than 0.2 eV or, if that minimum is no hop away, by a way no higher than its lowest hop. Values are for the settled form unless they say otherwise. H was searched throughout one sphere, of radius 3.5 Å about an O, so its forms lie at different places. At +1 it's a hydroxyl. At −1 it was searched as H⁻ on metal, and separately as a hydroxyl beside two electrons that metals trap within 4.2 Å of the H, and a level takes the lower of those in each method unless it says otherwise. That second search mostly began by drawing two metals together as the O between them made way, or by making room for a lone pair on any Sn, Sb or Ge. It had no learned potential, hops or settling, so how fast its form arises is unknown, and charge 0 wasn't started from it. A formation energy has the Fermi level at the conduction edge, counts O from ½O₂ and H from ½H₂ at rest, and has Kumagai and Oba's correction for a charge's images. A level (q/q′) is the Fermi level at which those charges tie. Levels are counted from the same method's conduction edge in the perfect cell, with its atoms at rest, so a negative one is in the gap and a positive one in the band. A site that has no such form, as one that traps nothing, has no value. Two sites of a cell that give the same values, as where they lead to one form, count once. The methods share their sites, so they can agree on a difference that is only the sites' scatter, and the margin is only about one standard error of a difference. A random sample of defects was repeated, across some tens of amorphous oxides of In or Sn with various other cations. From each method's conduction edge, 136 levels lay on average 0.53 eV higher in r²SCAN than in the RPA with G₀W₀'s edge, and 0.38 higher in HSE06 (20 and 14% of G₀W₀'s gap). DD-PBE0's and HISS's differed from the RPA's by 2 and 4% of it (root mean squares), though their gaps are 19 and 23% wider. None of those was a one-electron level, or that of a hydroxyl's own search. Shallow forms may ionise in a larger cell. Nothing that this method gives for defects in this film has been checked against measurements. Against six measured amorphous oxides with Sn or Mg, HSE06's gaps were on average 31% too narrow, and HISS's and DD-PBE0's 12 and 15% off (root mean squares). What follows is of the same method in oxides of In, Ga and Zn alone. We found no measured thermodynamic level or formation energy of this defect in an amorphous film, so those and their trends with composition are unchecked. r²SCAN and HSE06 make H a shallow donor in crystalline ZnO, In₂O₃ and β-Ga₂O₃, as H or muonium is observed to be, while DD-PBE0 and HISS put its (+1/−1) level 0.3 eV under β-Ga₂O₃'s conduction edge. In dense amorphous InGaZnO₄ each method makes the lowest H⁺ stabler than the lowest H⁻ up to the conduction edge, in all eight cells, and in HSE06 no neutral atom was stable at any of 58 sites, as measured carriers and muons imply. A hydroxyl beside two trapped electrons, which was searched after that check, is stabler than the cell's lowest H⁺ at the edge in one of them in DD-PBE0 and HISS, and in none in r²SCAN or HSE06. With no bar set, H⁻'s filled level there (at the 50 or so sites where it stood out from the valence band) was on average 27% shallower in HSE06 than a measured state that grows with H but may be OH's, and 3 to 6% deeper in HISS and DD-PBE0. Five of hydrogen's harmonic wavenumbers in crystalline ZnO and In₂O₃ were 5.3% from measured ones in r²SCAN (root mean square, with the stretches' anharmonicity taken out), which just misses our bar of 5%. HSE06's gap of amorphous InGaZnO₄ is 21% under measured ones, and DD-PBE0's and HISS's are 8 to 9% over."}], "members": [{"member": "Ga₂O₃, in cells of 180 atoms, cooled at 10 K/ps", "note": "Over 27 of 32 sites, with a standard error of about 0.05. It leaves out any site whose level is buried in the valence band in one of these methods, and so may be too shallow.", "HSE06": -2.99, "DD-PBE0": -4.23, "HISS": -3.9, "HSE06, relaxed": -3.01}, {"member": "Ga:Sn = 1:1, in cells of 154 atoms, cooled at 30 K/ps", "note": "Over 8 of 12 sites, with a standard error of about 0.08. It leaves out any site whose level is buried in the valence band in one of these methods, and so may be too shallow.", "r²SCAN": -1.11, "HSE06": -1.98, "DD-PBE0": -2.93, "HISS": -2.82, "HSE06, relaxed": -2.05}, {"member": "SnO₂, in cells of 156 atoms, cooled at 30 K/ps", "note": "Over 13 of 18 sites, with a standard error of about 0.10. It leaves out any site whose level is buried in the valence band in one of these methods, and so may be too shallow.", "HSE06": -1.52, "DD-PBE0": -2.29, "HISS": -2.33}], "agreement": {"margin": 0.14, "all methods": {"on_each_member's_sign": {"agree": 3, "disagree": 0}, "on_each_pair's_order": {"agree": 3, "disagree": 0}}, "DD-PBE0 against HSE06": {"on_each_member's_sign": {"agree": 3, "disagree": 0}, "on_each_pair's_order": {"agree": 3, "disagree": 0}, "mean_difference": -0.987, "mean_absolute_difference_as_percent_of_the_mean_size": 45.6, "mean_absolute_difference_in_changes_between_members_as_percent_of_their_mean_size": 32.0}, "HISS against HSE06": {"on_each_member's_sign": {"agree": 3, "disagree": 0}, "on_each_pair's_order": {"agree": 3, "disagree": 0}, "mean_difference": -0.853, "mean_absolute_difference_as_percent_of_the_mean_size": 39.4, "mean_absolute_difference_in_changes_between_members_as_percent_of_their_mean_size": 6.8}, "HSE06, relaxed against HSE06": {"on_each_member's_sign": {"agree": 2, "disagree": 0}, "on_each_pair's_order": {"agree": 1, "disagree": 0}, "mean_difference": -0.045, "mean_absolute_difference_as_percent_of_the_mean_size": 1.8, "mean_absolute_difference_in_changes_between_members_as_percent_of_their_mean_size": 5.0}}}, {"quantity": "the mean over sites of the trapped electrons' Kohn–Sham level, where it's the highest filled one, at charge −1, from the conduction edge, in eV", "methods_and_checks": [{"for": ["Ga₂O₃, in cells of 180 atoms, cooled at 10 K/ps"], "about": "Plane-wave PAW DFT, in periodic amorphous cells of about 72 metal atoms that a learned potential quenched and r²SCAN relaxed. r²SCAN found the structures, and the hybrids are single points there. DD-PBE0 has 1/ε∞ of exact exchange, and HISS is a double range-separated hybrid. \"HSE06, relaxed\" is no single point, but has each structure converged again in HSE06. At each charge DFT relaxed starting structures about the site, and for a full shell that stayed there a learned potential proposed more. The lowest form at the site was taken, which needn't be the lowest in the cell. Where hops were searched, it then settled, step by step, into any lower minimum that it reaches with its electrons kept, either over less than 0.2 eV or, if that minimum is no hop away, by a way no higher than its lowest hop. Values are for the settled form unless they say otherwise. H was searched throughout one sphere, of radius 3.5 Å about an O, so its forms lie at different places. At +1 it's a hydroxyl. At −1 it was searched as H⁻ on metal, and separately as a hydroxyl beside two electrons that metals trap within 4.2 Å of the H, and a level takes the lower of those in each method unless it says otherwise. That second search mostly began by drawing two metals together as the O between them made way. It had no learned potential, hops or settling, so how fast its form arises is unknown, and charge 0 wasn't started from it. A formation energy has the Fermi level at the conduction edge, counts O from ½O₂ and H from ½H₂ at rest, and has Kumagai and Oba's correction for a charge's images. A level (q/q′) is the Fermi level at which those charges tie. Levels are counted from the same method's conduction edge in the perfect cell, with its atoms at rest, so a negative one is in the gap and a positive one in the band. A site that has no such form, as one that traps nothing, has no value. Two sites of a cell that give the same values, as where they lead to one form, count once. The methods share their sites, so they can agree on a difference that is only the sites' scatter, and the margin is only about one standard error of a difference. From each method's conduction edge, 29 levels lay on average 0.57 eV higher in r²SCAN than in the RPA with G₀W₀'s edge, and 0.40 higher in HSE06 (19 and 14% of G₀W₀'s gap). DD-PBE0's and HISS's differed from the RPA's by 2 and 5% of it (root mean squares), though their gaps are 17% wider. In a larger sample r²SCAN's offset from the RPA was about 60% greater in Ga₂O₃ than in In-rich films, and HSE06's 35% (from seven and eight levels), so both probably understate a fall in levels with Ga. Shallow forms may ionise in a larger cell, and are commonest in films with little Ga. We found no measured thermodynamic level or formation energy of this defect in an amorphous film, so those and their trends with composition are unchecked. r²SCAN and HSE06 make H a shallow donor in crystalline ZnO, In₂O₃ and β-Ga₂O₃, as H or muonium is observed to be, while DD-PBE0 and HISS put its (+1/−1) level 0.3 eV under β-Ga₂O₃'s conduction edge. In dense amorphous InGaZnO₄ each method makes the lowest H⁺ stabler than the lowest H⁻ up to the conduction edge, in all eight cells, and in HSE06 no neutral atom was stable at any of 58 sites, as measured carriers and muons imply. A hydroxyl beside two trapped electrons, which was searched after that check, is stabler than the cell's lowest H⁺ at the edge in one of them in DD-PBE0 and HISS, and in none in r²SCAN or HSE06. With no bar set, H⁻'s filled level there (at the 50 or so sites where it stood out from the valence band) was on average 27% shallower in HSE06 than a measured state that grows with H but may be OH's, and 3 to 6% deeper in HISS and DD-PBE0. Five of hydrogen's harmonic wavenumbers in crystalline ZnO and In₂O₃ were 5.3% from measured ones in r²SCAN (root mean square, with the stretches' anharmonicity taken out), which just misses our bar of 5%. HSE06's gap of amorphous InGaZnO₄ is 21% under measured ones, and DD-PBE0's and HISS's are 8 to 9% over."}, {"for": ["Ga:Sn = 1:1, in cells of 154 atoms, cooled at 30 K/ps", "SnO₂, in cells of 156 atoms, cooled at 30 K/ps"], "about": "Plane-wave PAW DFT, in periodic amorphous cells of 52 to 72 metal atoms that a learned potential quenched and r²SCAN relaxed. r²SCAN found the structures, and the hybrids are single points there. DD-PBE0 has 1/ε∞ of exact exchange, and HISS is a double range-separated hybrid. \"HSE06, relaxed\" is no single point, but has each structure converged again in HSE06. At each charge DFT relaxed starting structures about the site, and for a full shell that stayed there a learned potential proposed more. The lowest form at the site was taken, which needn't be the lowest in the cell. Where hops were searched, it then settled, step by step, into any lower minimum that it reaches with its electrons kept, either over less than 0.2 eV or, if that minimum is no hop away, by a way no higher than its lowest hop. Values are for the settled form unless they say otherwise. H was searched throughout one sphere, of radius 3.5 Å about an O, so its forms lie at different places. At +1 it's a hydroxyl. At −1 it was searched as H⁻ on metal, and separately as a hydroxyl beside two electrons that metals trap within 4.2 Å of the H, and a level takes the lower of those in each method unless it says otherwise. That second search mostly began by drawing two metals together as the O between them made way, or by making room for a lone pair on any Sn, Sb or Ge. It had no learned potential, hops or settling, so how fast its form arises is unknown, and charge 0 wasn't started from it. A formation energy has the Fermi level at the conduction edge, counts O from ½O₂ and H from ½H₂ at rest, and has Kumagai and Oba's correction for a charge's images. A level (q/q′) is the Fermi level at which those charges tie. Levels are counted from the same method's conduction edge in the perfect cell, with its atoms at rest, so a negative one is in the gap and a positive one in the band. A site that has no such form, as one that traps nothing, has no value. Two sites of a cell that give the same values, as where they lead to one form, count once. The methods share their sites, so they can agree on a difference that is only the sites' scatter, and the margin is only about one standard error of a difference. A random sample of defects was repeated, across some tens of amorphous oxides of In or Sn with various other cations. From each method's conduction edge, 136 levels lay on average 0.53 eV higher in r²SCAN than in the RPA with G₀W₀'s edge, and 0.38 higher in HSE06 (20 and 14% of G₀W₀'s gap). DD-PBE0's and HISS's differed from the RPA's by 2 and 4% of it (root mean squares), though their gaps are 19 and 23% wider. None of those was a one-electron level, or that of a hydroxyl's own search. Shallow forms may ionise in a larger cell. Nothing that this method gives for defects in this film has been checked against measurements. Against six measured amorphous oxides with Sn or Mg, HSE06's gaps were on average 31% too narrow, and HISS's and DD-PBE0's 12 and 15% off (root mean squares). What follows is of the same method in oxides of In, Ga and Zn alone. We found no measured thermodynamic level or formation energy of this defect in an amorphous film, so those and their trends with composition are unchecked. r²SCAN and HSE06 make H a shallow donor in crystalline ZnO, In₂O₃ and β-Ga₂O₃, as H or muonium is observed to be, while DD-PBE0 and HISS put its (+1/−1) level 0.3 eV under β-Ga₂O₃'s conduction edge. In dense amorphous InGaZnO₄ each method makes the lowest H⁺ stabler than the lowest H⁻ up to the conduction edge, in all eight cells, and in HSE06 no neutral atom was stable at any of 58 sites, as measured carriers and muons imply. A hydroxyl beside two trapped electrons, which was searched after that check, is stabler than the cell's lowest H⁺ at the edge in one of them in DD-PBE0 and HISS, and in none in r²SCAN or HSE06. With no bar set, H⁻'s filled level there (at the 50 or so sites where it stood out from the valence band) was on average 27% shallower in HSE06 than a measured state that grows with H but may be OH's, and 3 to 6% deeper in HISS and DD-PBE0. Five of hydrogen's harmonic wavenumbers in crystalline ZnO and In₂O₃ were 5.3% from measured ones in r²SCAN (root mean square, with the stretches' anharmonicity taken out), which just misses our bar of 5%. HSE06's gap of amorphous InGaZnO₄ is 21% under measured ones, and DD-PBE0's and HISS's are 8 to 9% over."}], "members": [{"member": "Ga₂O₃, in cells of 180 atoms, cooled at 10 K/ps", "note": "Over 29 of 32 sites, with a standard error of about 0.07. It leaves out any site whose level is buried in the valence band in one of these methods, and so may be too shallow.", "r²SCAN": -1.39, "HSE06": -2.15, "DD-PBE0": -3.31, "HISS": -2.86, "HSE06, relaxed": -2.17}, {"member": "Ga:Sn = 1:1, in cells of 154 atoms, cooled at 30 K/ps", "note": "Over 12 of 12 sites, with a standard error of about 0.12. It leaves out any site whose level is buried in the valence band in one of these methods, and so may be too shallow. At 6 of those 12 sites it rests on a form that is shallow in r²SCAN, with a filled level over the conduction edge or within 0.3 eV of it, and half or more of such forms ionised in a larger cell of an In–Ga–Zn oxide.", "r²SCAN": -0.3, "HSE06": -0.87, "DD-PBE0": -1.74, "HISS": -1.39, "HSE06, relaxed": -1.04}, {"member": "SnO₂, in cells of 156 atoms, cooled at 30 K/ps", "note": "Over 16 of 18 sites, with a standard error of about 0.13. It leaves out any site whose level is buried in the valence band in one of these methods, and so may be too shallow. At 7 of those 16 sites it rests on a form that is shallow in r²SCAN, with a filled level over the conduction edge or within 0.3 eV of it, and half or more of such forms ionised in a larger cell of an In–Ga–Zn oxide.", "HSE06": -0.95, "DD-PBE0": -1.67, "HISS": -1.49, "HSE06, relaxed": -1.09}], "agreement": {"margin": 0.18, "all methods": {"on_each_member's_sign": {"agree": 3, "disagree": 0}, "on_each_pair's_order": {"agree": 2, "disagree": 0, "too_close_to_tell": 1}}, "DD-PBE0 against HSE06": {"on_each_member's_sign": {"agree": 3, "disagree": 0}, "on_each_pair's_order": {"agree": 2, "disagree": 0, "too_close_to_tell": 1}, "mean_difference": -0.917, "mean_absolute_difference_as_percent_of_the_mean_size": 69.3, "mean_absolute_difference_in_changes_between_members_as_percent_of_their_mean_size": 34.4}, "HISS against HSE06": {"on_each_member's_sign": {"agree": 3, "disagree": 0}, "on_each_pair's_order": {"agree": 2, "disagree": 0, "too_close_to_tell": 1}, "mean_difference": -0.59, "mean_absolute_difference_as_percent_of_the_mean_size": 44.6, "mean_absolute_difference_in_changes_between_members_as_percent_of_their_mean_size": 14.8}, "HSE06, relaxed against HSE06": {"on_each_member's_sign": {"agree": 3, "disagree": 0}, "on_each_pair's_order": {"agree": 2, "disagree": 0, "too_close_to_tell": 1}, "mean_difference": -0.11, "mean_absolute_difference_as_percent_of_the_mean_size": 8.3, "mean_absolute_difference_in_changes_between_members_as_percent_of_their_mean_size": 11.7}, "r²SCAN against HSE06": {"on_each_member's_sign": {"agree": 2, "disagree": 0}, "on_each_pair's_order": {"agree": 1, "disagree": 0}, "mean_difference": 0.665, "mean_absolute_difference_as_percent_of_the_mean_size": 44.0, "mean_absolute_difference_in_changes_between_members_as_percent_of_their_mean_size": 14.8}}}, {"quantity": "the mean over sites of the level (+1/−1) from the conduction edge with H⁻ alone at −1, in eV", "methods_and_checks": [{"for": ["Ga₂O₃, in cells of 180 atoms, cooled at 10 K/ps"], "about": "Plane-wave PAW DFT, in periodic amorphous cells of about 72 metal atoms that a learned potential quenched and r²SCAN relaxed. r²SCAN found the structures, and the hybrids are single points there. DD-PBE0 has 1/ε∞ of exact exchange, and HISS is a double range-separated hybrid. \"HSE06, relaxed\" is no single point, but has each structure converged again in HSE06. At each charge DFT relaxed starting structures about the site, and for a full shell that stayed there a learned potential proposed more. The lowest form at the site was taken, which needn't be the lowest in the cell. Where hops were searched, it then settled, step by step, into any lower minimum that it reaches with its electrons kept, either over less than 0.2 eV or, if that minimum is no hop away, by a way no higher than its lowest hop. Values are for the settled form unless they say otherwise. H was searched throughout one sphere, of radius 3.5 Å about an O, so its forms lie at different places. At +1 it's a hydroxyl. At −1 it was searched as H⁻ on metal, and separately as a hydroxyl beside two electrons that metals trap within 4.2 Å of the H, and a level takes the lower of those in each method unless it says otherwise. That second search mostly began by drawing two metals together as the O between them made way. It had no learned potential, hops or settling, so how fast its form arises is unknown, and charge 0 wasn't started from it. A formation energy has the Fermi level at the conduction edge, counts O from ½O₂ and H from ½H₂ at rest, and has Kumagai and Oba's correction for a charge's images. A level (q/q′) is the Fermi level at which those charges tie. Levels are counted from the same method's conduction edge in the perfect cell, with its atoms at rest, so a negative one is in the gap and a positive one in the band. A site that has no such form, as one that traps nothing, has no value. Two sites of a cell that give the same values, as where they lead to one form, count once. The methods share their sites, so they can agree on a difference that is only the sites' scatter, and the margin is only about one standard error of a difference. From each method's conduction edge, 29 levels lay on average 0.57 eV higher in r²SCAN than in the RPA with G₀W₀'s edge, and 0.40 higher in HSE06 (19 and 14% of G₀W₀'s gap). DD-PBE0's and HISS's differed from the RPA's by 2 and 5% of it (root mean squares), though their gaps are 17% wider. In a larger sample r²SCAN's offset from the RPA was about 60% greater in Ga₂O₃ than in In-rich films, and HSE06's 35% (from seven and eight levels), so both probably understate a fall in levels with Ga. Shallow forms may ionise in a larger cell, and are commonest in films with little Ga. We found no measured thermodynamic level or formation energy of this defect in an amorphous film, so those and their trends with composition are unchecked. r²SCAN and HSE06 make H a shallow donor in crystalline ZnO, In₂O₃ and β-Ga₂O₃, as H or muonium is observed to be, while DD-PBE0 and HISS put its (+1/−1) level 0.3 eV under β-Ga₂O₃'s conduction edge. In dense amorphous InGaZnO₄ each method makes the lowest H⁺ stabler than the lowest H⁻ up to the conduction edge, in all eight cells, and in HSE06 no neutral atom was stable at any of 58 sites, as measured carriers and muons imply. A hydroxyl beside two trapped electrons, which was searched after that check, is stabler than the cell's lowest H⁺ at the edge in one of them in DD-PBE0 and HISS, and in none in r²SCAN or HSE06. With no bar set, H⁻'s filled level there (at the 50 or so sites where it stood out from the valence band) was on average 27% shallower in HSE06 than a measured state that grows with H but may be OH's, and 3 to 6% deeper in HISS and DD-PBE0. Five of hydrogen's harmonic wavenumbers in crystalline ZnO and In₂O₃ were 5.3% from measured ones in r²SCAN (root mean square, with the stretches' anharmonicity taken out), which just misses our bar of 5%. HSE06's gap of amorphous InGaZnO₄ is 21% under measured ones, and DD-PBE0's and HISS's are 8 to 9% over."}, {"for": ["Ga:Sn = 1:1, in cells of 154 atoms, cooled at 30 K/ps", "SnO₂, in cells of 156 atoms, cooled at 30 K/ps"], "about": "Plane-wave PAW DFT, in periodic amorphous cells of 52 to 72 metal atoms that a learned potential quenched and r²SCAN relaxed. r²SCAN found the structures, and the hybrids are single points there. DD-PBE0 has 1/ε∞ of exact exchange, and HISS is a double range-separated hybrid. \"HSE06, relaxed\" is no single point, but has each structure converged again in HSE06. At each charge DFT relaxed starting structures about the site, and for a full shell that stayed there a learned potential proposed more. The lowest form at the site was taken, which needn't be the lowest in the cell. Where hops were searched, it then settled, step by step, into any lower minimum that it reaches with its electrons kept, either over less than 0.2 eV or, if that minimum is no hop away, by a way no higher than its lowest hop. Values are for the settled form unless they say otherwise. H was searched throughout one sphere, of radius 3.5 Å about an O, so its forms lie at different places. At +1 it's a hydroxyl. At −1 it was searched as H⁻ on metal, and separately as a hydroxyl beside two electrons that metals trap within 4.2 Å of the H, and a level takes the lower of those in each method unless it says otherwise. That second search mostly began by drawing two metals together as the O between them made way, or by making room for a lone pair on any Sn, Sb or Ge. It had no learned potential, hops or settling, so how fast its form arises is unknown, and charge 0 wasn't started from it. A formation energy has the Fermi level at the conduction edge, counts O from ½O₂ and H from ½H₂ at rest, and has Kumagai and Oba's correction for a charge's images. A level (q/q′) is the Fermi level at which those charges tie. Levels are counted from the same method's conduction edge in the perfect cell, with its atoms at rest, so a negative one is in the gap and a positive one in the band. A site that has no such form, as one that traps nothing, has no value. Two sites of a cell that give the same values, as where they lead to one form, count once. The methods share their sites, so they can agree on a difference that is only the sites' scatter, and the margin is only about one standard error of a difference. A random sample of defects was repeated, across some tens of amorphous oxides of In or Sn with various other cations. From each method's conduction edge, 136 levels lay on average 0.53 eV higher in r²SCAN than in the RPA with G₀W₀'s edge, and 0.38 higher in HSE06 (20 and 14% of G₀W₀'s gap). DD-PBE0's and HISS's differed from the RPA's by 2 and 4% of it (root mean squares), though their gaps are 19 and 23% wider. None of those was a one-electron level, or that of a hydroxyl's own search. Shallow forms may ionise in a larger cell. Nothing that this method gives for defects in this film has been checked against measurements. Against six measured amorphous oxides with Sn or Mg, HSE06's gaps were on average 31% too narrow, and HISS's and DD-PBE0's 12 and 15% off (root mean squares). What follows is of the same method in oxides of In, Ga and Zn alone. We found no measured thermodynamic level or formation energy of this defect in an amorphous film, so those and their trends with composition are unchecked. r²SCAN and HSE06 make H a shallow donor in crystalline ZnO, In₂O₃ and β-Ga₂O₃, as H or muonium is observed to be, while DD-PBE0 and HISS put its (+1/−1) level 0.3 eV under β-Ga₂O₃'s conduction edge. In dense amorphous InGaZnO₄ each method makes the lowest H⁺ stabler than the lowest H⁻ up to the conduction edge, in all eight cells, and in HSE06 no neutral atom was stable at any of 58 sites, as measured carriers and muons imply. A hydroxyl beside two trapped electrons, which was searched after that check, is stabler than the cell's lowest H⁺ at the edge in one of them in DD-PBE0 and HISS, and in none in r²SCAN or HSE06. With no bar set, H⁻'s filled level there (at the 50 or so sites where it stood out from the valence band) was on average 27% shallower in HSE06 than a measured state that grows with H but may be OH's, and 3 to 6% deeper in HISS and DD-PBE0. Five of hydrogen's harmonic wavenumbers in crystalline ZnO and In₂O₃ were 5.3% from measured ones in r²SCAN (root mean square, with the stretches' anharmonicity taken out), which just misses our bar of 5%. HSE06's gap of amorphous InGaZnO₄ is 21% under measured ones, and DD-PBE0's and HISS's are 8 to 9% over."}], "members": [{"member": "Ga₂O₃, in cells of 180 atoms, cooled at 10 K/ps", "note": "Over 31 of 32 sites, with a standard error of about 0.04.", "r²SCAN": 0.4, "HSE06": 0.18, "DD-PBE0": -0.36, "HISS": -0.21, "HSE06, relaxed": 0.15}, {"member": "Ga:Sn = 1:1, in cells of 154 atoms, cooled at 30 K/ps", "note": "Over 11 of 12 sites, with a standard error of about 0.07.", "r²SCAN": 1.21, "HSE06": 1.05, "DD-PBE0": 0.63, "HISS": 0.67, "HSE06, relaxed": 0.99}, {"member": "SnO₂, in cells of 156 atoms, cooled at 30 K/ps", "note": "Over 15 of 18 sites, with a standard error of about 0.08.", "r²SCAN": 1.65, "HSE06": 1.56, "DD-PBE0": 1.22, "HISS": 1.22, "HSE06, relaxed": 1.5}], "agreement": {"margin": 0.11, "all methods": {"on_each_member's_sign": {"agree": 2, "disagree": 1}, "on_each_pair's_order": {"agree": 3, "disagree": 0}}, "HSE06 against r²SCAN": {"on_each_member's_sign": {"agree": 3, "disagree": 0}, "on_each_pair's_order": {"agree": 3, "disagree": 0}, "mean_difference": -0.157, "mean_absolute_difference_as_percent_of_the_mean_size": 14.4, "mean_absolute_difference_in_changes_between_members_as_percent_of_their_mean_size": 10.4}, "DD-PBE0 against r²SCAN": {"on_each_member's_sign": {"agree": 2, "disagree": 1}, "on_each_pair's_order": {"agree": 3, "disagree": 0}, "mean_difference": -0.59, "mean_absolute_difference_as_percent_of_the_mean_size": 54.3, "mean_absolute_difference_in_changes_between_members_as_percent_of_their_mean_size": 26.4}, "HISS against r²SCAN": {"on_each_member's_sign": {"agree": 2, "disagree": 1}, "on_each_pair's_order": {"agree": 3, "disagree": 0}, "mean_difference": -0.527, "mean_absolute_difference_as_percent_of_the_mean_size": 48.5, "mean_absolute_difference_in_changes_between_members_as_percent_of_their_mean_size": 14.4}, "HSE06, relaxed against r²SCAN": {"on_each_member's_sign": {"agree": 3, "disagree": 0}, "on_each_pair's_order": {"agree": 3, "disagree": 0}, "mean_difference": -0.207, "mean_absolute_difference_as_percent_of_the_mean_size": 19.0, "mean_absolute_difference_in_changes_between_members_as_percent_of_their_mean_size": 8.0}}}, {"quantity": "the mean over sites of the formation energy at charge −1 with H⁻ alone, in eV", "methods_and_checks": [{"for": ["Ga₂O₃, in cells of 180 atoms, cooled at 10 K/ps"], "about": "Plane-wave PAW DFT, in periodic amorphous cells of about 72 metal atoms that a learned potential quenched and r²SCAN relaxed. r²SCAN found the structures, and the hybrids are single points there. DD-PBE0 has 1/ε∞ of exact exchange, and HISS is a double range-separated hybrid. \"HSE06, relaxed\" is no single point, but has each structure converged again in HSE06. At each charge DFT relaxed starting structures about the site, and for a full shell that stayed there a learned potential proposed more. The lowest form at the site was taken, which needn't be the lowest in the cell. Where hops were searched, it then settled, step by step, into any lower minimum that it reaches with its electrons kept, either over less than 0.2 eV or, if that minimum is no hop away, by a way no higher than its lowest hop. Values are for the settled form unless they say otherwise. H was searched throughout one sphere, of radius 3.5 Å about an O, so its forms lie at different places. At +1 it's a hydroxyl. At −1 it was searched as H⁻ on metal, and separately as a hydroxyl beside two electrons that metals trap within 4.2 Å of the H, and a level takes the lower of those in each method unless it says otherwise. That second search mostly began by drawing two metals together as the O between them made way. It had no learned potential, hops or settling, so how fast its form arises is unknown, and charge 0 wasn't started from it. A formation energy has the Fermi level at the conduction edge, counts O from ½O₂ and H from ½H₂ at rest, and has Kumagai and Oba's correction for a charge's images. A level (q/q′) is the Fermi level at which those charges tie. Levels are counted from the same method's conduction edge in the perfect cell, with its atoms at rest, so a negative one is in the gap and a positive one in the band. A site that has no such form, as one that traps nothing, has no value. Two sites of a cell that give the same values, as where they lead to one form, count once. The methods share their sites, so they can agree on a difference that is only the sites' scatter, and the margin is only about one standard error of a difference. From each method's conduction edge, 29 levels lay on average 0.57 eV higher in r²SCAN than in the RPA with G₀W₀'s edge, and 0.40 higher in HSE06 (19 and 14% of G₀W₀'s gap). DD-PBE0's and HISS's differed from the RPA's by 2 and 5% of it (root mean squares), though their gaps are 17% wider. In a larger sample r²SCAN's offset from the RPA was about 60% greater in Ga₂O₃ than in In-rich films, and HSE06's 35% (from seven and eight levels), so both probably understate a fall in levels with Ga. Shallow forms may ionise in a larger cell, and are commonest in films with little Ga. We found no measured thermodynamic level or formation energy of this defect in an amorphous film, so those and their trends with composition are unchecked. r²SCAN and HSE06 make H a shallow donor in crystalline ZnO, In₂O₃ and β-Ga₂O₃, as H or muonium is observed to be, while DD-PBE0 and HISS put its (+1/−1) level 0.3 eV under β-Ga₂O₃'s conduction edge. In dense amorphous InGaZnO₄ each method makes the lowest H⁺ stabler than the lowest H⁻ up to the conduction edge, in all eight cells, and in HSE06 no neutral atom was stable at any of 58 sites, as measured carriers and muons imply. A hydroxyl beside two trapped electrons, which was searched after that check, is stabler than the cell's lowest H⁺ at the edge in one of them in DD-PBE0 and HISS, and in none in r²SCAN or HSE06. With no bar set, H⁻'s filled level there (at the 50 or so sites where it stood out from the valence band) was on average 27% shallower in HSE06 than a measured state that grows with H but may be OH's, and 3 to 6% deeper in HISS and DD-PBE0. Five of hydrogen's harmonic wavenumbers in crystalline ZnO and In₂O₃ were 5.3% from measured ones in r²SCAN (root mean square, with the stretches' anharmonicity taken out), which just misses our bar of 5%. HSE06's gap of amorphous InGaZnO₄ is 21% under measured ones, and DD-PBE0's and HISS's are 8 to 9% over."}, {"for": ["Ga:Sn = 1:1, in cells of 154 atoms, cooled at 30 K/ps", "SnO₂, in cells of 156 atoms, cooled at 30 K/ps"], "about": "Plane-wave PAW DFT, in periodic amorphous cells of 52 to 72 metal atoms that a learned potential quenched and r²SCAN relaxed. r²SCAN found the structures, and the hybrids are single points there. DD-PBE0 has 1/ε∞ of exact exchange, and HISS is a double range-separated hybrid. \"HSE06, relaxed\" is no single point, but has each structure converged again in HSE06. At each charge DFT relaxed starting structures about the site, and for a full shell that stayed there a learned potential proposed more. The lowest form at the site was taken, which needn't be the lowest in the cell. Where hops were searched, it then settled, step by step, into any lower minimum that it reaches with its electrons kept, either over less than 0.2 eV or, if that minimum is no hop away, by a way no higher than its lowest hop. Values are for the settled form unless they say otherwise. H was searched throughout one sphere, of radius 3.5 Å about an O, so its forms lie at different places. At +1 it's a hydroxyl. At −1 it was searched as H⁻ on metal, and separately as a hydroxyl beside two electrons that metals trap within 4.2 Å of the H, and a level takes the lower of those in each method unless it says otherwise. That second search mostly began by drawing two metals together as the O between them made way, or by making room for a lone pair on any Sn, Sb or Ge. It had no learned potential, hops or settling, so how fast its form arises is unknown, and charge 0 wasn't started from it. A formation energy has the Fermi level at the conduction edge, counts O from ½O₂ and H from ½H₂ at rest, and has Kumagai and Oba's correction for a charge's images. A level (q/q′) is the Fermi level at which those charges tie. Levels are counted from the same method's conduction edge in the perfect cell, with its atoms at rest, so a negative one is in the gap and a positive one in the band. A site that has no such form, as one that traps nothing, has no value. Two sites of a cell that give the same values, as where they lead to one form, count once. The methods share their sites, so they can agree on a difference that is only the sites' scatter, and the margin is only about one standard error of a difference. A random sample of defects was repeated, across some tens of amorphous oxides of In or Sn with various other cations. From each method's conduction edge, 136 levels lay on average 0.53 eV higher in r²SCAN than in the RPA with G₀W₀'s edge, and 0.38 higher in HSE06 (20 and 14% of G₀W₀'s gap). DD-PBE0's and HISS's differed from the RPA's by 2 and 4% of it (root mean squares), though their gaps are 19 and 23% wider. None of those was a one-electron level, or that of a hydroxyl's own search. Shallow forms may ionise in a larger cell. Nothing that this method gives for defects in this film has been checked against measurements. Against six measured amorphous oxides with Sn or Mg, HSE06's gaps were on average 31% too narrow, and HISS's and DD-PBE0's 12 and 15% off (root mean squares). What follows is of the same method in oxides of In, Ga and Zn alone. We found no measured thermodynamic level or formation energy of this defect in an amorphous film, so those and their trends with composition are unchecked. r²SCAN and HSE06 make H a shallow donor in crystalline ZnO, In₂O₃ and β-Ga₂O₃, as H or muonium is observed to be, while DD-PBE0 and HISS put its (+1/−1) level 0.3 eV under β-Ga₂O₃'s conduction edge. In dense amorphous InGaZnO₄ each method makes the lowest H⁺ stabler than the lowest H⁻ up to the conduction edge, in all eight cells, and in HSE06 no neutral atom was stable at any of 58 sites, as measured carriers and muons imply. A hydroxyl beside two trapped electrons, which was searched after that check, is stabler than the cell's lowest H⁺ at the edge in one of them in DD-PBE0 and HISS, and in none in r²SCAN or HSE06. With no bar set, H⁻'s filled level there (at the 50 or so sites where it stood out from the valence band) was on average 27% shallower in HSE06 than a measured state that grows with H but may be OH's, and 3 to 6% deeper in HISS and DD-PBE0. Five of hydrogen's harmonic wavenumbers in crystalline ZnO and In₂O₃ were 5.3% from measured ones in r²SCAN (root mean square, with the stretches' anharmonicity taken out), which just misses our bar of 5%. HSE06's gap of amorphous InGaZnO₄ is 21% under measured ones, and DD-PBE0's and HISS's are 8 to 9% over."}], "members": [{"member": "Ga₂O₃, in cells of 180 atoms, cooled at 10 K/ps", "note": "Over 31 of 32 sites, with a standard error of about 0.07.", "r²SCAN": 0.74, "HSE06": 0.54, "DD-PBE0": -0.02, "HISS": 0.11, "HSE06, relaxed": 0.51}, {"member": "Ga:Sn = 1:1, in cells of 154 atoms, cooled at 30 K/ps", "note": "Over 12 of 12 sites, with a standard error of about 0.10.", "r²SCAN": 1.38, "HSE06": 1.21, "DD-PBE0": 0.77, "HISS": 0.73, "HSE06, relaxed": 1.15}, {"member": "SnO₂, in cells of 156 atoms, cooled at 30 K/ps", "note": "Over 15 of 18 sites, with a standard error of about 0.15.", "r²SCAN": 1.69, "HSE06": 1.6, "DD-PBE0": 1.25, "HISS": 1.21, "HSE06, relaxed": 1.54}], "agreement": {"margin": 0.22, "all methods": {"on_each_member's_sign": {"agree": 2, "disagree": 0, "too_close_to_tell": 1}, "on_each_pair's_order": {"agree": 3, "disagree": 0}}, "HSE06 against r²SCAN": {"on_each_member's_sign": {"agree": 3, "disagree": 0}, "on_each_pair's_order": {"agree": 3, "disagree": 0}, "mean_difference": -0.153, "mean_absolute_difference_as_percent_of_the_mean_size": 12.1, "mean_absolute_difference_in_changes_between_members_as_percent_of_their_mean_size": 11.6}, "DD-PBE0 against r²SCAN": {"on_each_member's_sign": {"agree": 2, "disagree": 0, "too_close_to_tell": 1}, "on_each_pair's_order": {"agree": 3, "disagree": 0}, "mean_difference": -0.603, "mean_absolute_difference_as_percent_of_the_mean_size": 47.5, "mean_absolute_difference_in_changes_between_members_as_percent_of_their_mean_size": 33.7}, "HISS against r²SCAN": {"on_each_member's_sign": {"agree": 2, "disagree": 0, "too_close_to_tell": 1}, "on_each_pair's_order": {"agree": 3, "disagree": 0}, "mean_difference": -0.587, "mean_absolute_difference_as_percent_of_the_mean_size": 46.2, "mean_absolute_difference_in_changes_between_members_as_percent_of_their_mean_size": 17.9}, "HSE06, relaxed against r²SCAN": {"on_each_member's_sign": {"agree": 3, "disagree": 0}, "on_each_pair's_order": {"agree": 3, "disagree": 0}, "mean_difference": -0.203, "mean_absolute_difference_as_percent_of_the_mean_size": 16.0, "mean_absolute_difference_in_changes_between_members_as_percent_of_their_mean_size": 8.4}}}, {"quantity": "the mean over sites of the energy at charge −1 of the hydroxyl beside trapped electrons, over H⁻'s, in eV", "methods_and_checks": [{"for": ["Ga₂O₃, in cells of 180 atoms, cooled at 10 K/ps"], "about": "Plane-wave PAW DFT, in periodic amorphous cells of about 72 metal atoms that a learned potential quenched and r²SCAN relaxed. r²SCAN found the structures, and the hybrids are single points there. DD-PBE0 has 1/ε∞ of exact exchange, and HISS is a double range-separated hybrid. \"HSE06, relaxed\" is no single point, but has each structure converged again in HSE06. At each charge DFT relaxed starting structures about the site, and for a full shell that stayed there a learned potential proposed more. The lowest form at the site was taken, which needn't be the lowest in the cell. Where hops were searched, it then settled, step by step, into any lower minimum that it reaches with its electrons kept, either over less than 0.2 eV or, if that minimum is no hop away, by a way no higher than its lowest hop. Values are for the settled form unless they say otherwise. H was searched throughout one sphere, of radius 3.5 Å about an O, so its forms lie at different places. At +1 it's a hydroxyl. At −1 it was searched as H⁻ on metal, and separately as a hydroxyl beside two electrons that metals trap within 4.2 Å of the H, and a level takes the lower of those in each method unless it says otherwise. That second search mostly began by drawing two metals together as the O between them made way. It had no learned potential, hops or settling, so how fast its form arises is unknown, and charge 0 wasn't started from it. A formation energy has the Fermi level at the conduction edge, counts O from ½O₂ and H from ½H₂ at rest, and has Kumagai and Oba's correction for a charge's images. A level (q/q′) is the Fermi level at which those charges tie. Levels are counted from the same method's conduction edge in the perfect cell, with its atoms at rest, so a negative one is in the gap and a positive one in the band. A site that has no such form, as one that traps nothing, has no value. Two sites of a cell that give the same values, as where they lead to one form, count once. The methods share their sites, so they can agree on a difference that is only the sites' scatter, and the margin is only about one standard error of a difference. From each method's conduction edge, 29 levels lay on average 0.57 eV higher in r²SCAN than in the RPA with G₀W₀'s edge, and 0.40 higher in HSE06 (19 and 14% of G₀W₀'s gap). DD-PBE0's and HISS's differed from the RPA's by 2 and 5% of it (root mean squares), though their gaps are 17% wider. In a larger sample r²SCAN's offset from the RPA was about 60% greater in Ga₂O₃ than in In-rich films, and HSE06's 35% (from seven and eight levels), so both probably understate a fall in levels with Ga. Shallow forms may ionise in a larger cell, and are commonest in films with little Ga. We found no measured thermodynamic level or formation energy of this defect in an amorphous film, so those and their trends with composition are unchecked. r²SCAN and HSE06 make H a shallow donor in crystalline ZnO, In₂O₃ and β-Ga₂O₃, as H or muonium is observed to be, while DD-PBE0 and HISS put its (+1/−1) level 0.3 eV under β-Ga₂O₃'s conduction edge. In dense amorphous InGaZnO₄ each method makes the lowest H⁺ stabler than the lowest H⁻ up to the conduction edge, in all eight cells, and in HSE06 no neutral atom was stable at any of 58 sites, as measured carriers and muons imply. A hydroxyl beside two trapped electrons, which was searched after that check, is stabler than the cell's lowest H⁺ at the edge in one of them in DD-PBE0 and HISS, and in none in r²SCAN or HSE06. With no bar set, H⁻'s filled level there (at the 50 or so sites where it stood out from the valence band) was on average 27% shallower in HSE06 than a measured state that grows with H but may be OH's, and 3 to 6% deeper in HISS and DD-PBE0. Five of hydrogen's harmonic wavenumbers in crystalline ZnO and In₂O₃ were 5.3% from measured ones in r²SCAN (root mean square, with the stretches' anharmonicity taken out), which just misses our bar of 5%. HSE06's gap of amorphous InGaZnO₄ is 21% under measured ones, and DD-PBE0's and HISS's are 8 to 9% over."}, {"for": ["Ga:Sn = 1:1, in cells of 154 atoms, cooled at 30 K/ps", "SnO₂, in cells of 156 atoms, cooled at 30 K/ps"], "about": "Plane-wave PAW DFT, in periodic amorphous cells of 52 to 72 metal atoms that a learned potential quenched and r²SCAN relaxed. r²SCAN found the structures, and the hybrids are single points there. DD-PBE0 has 1/ε∞ of exact exchange, and HISS is a double range-separated hybrid. \"HSE06, relaxed\" is no single point, but has each structure converged again in HSE06. At each charge DFT relaxed starting structures about the site, and for a full shell that stayed there a learned potential proposed more. The lowest form at the site was taken, which needn't be the lowest in the cell. Where hops were searched, it then settled, step by step, into any lower minimum that it reaches with its electrons kept, either over less than 0.2 eV or, if that minimum is no hop away, by a way no higher than its lowest hop. Values are for the settled form unless they say otherwise. H was searched throughout one sphere, of radius 3.5 Å about an O, so its forms lie at different places. At +1 it's a hydroxyl. At −1 it was searched as H⁻ on metal, and separately as a hydroxyl beside two electrons that metals trap within 4.2 Å of the H, and a level takes the lower of those in each method unless it says otherwise. That second search mostly began by drawing two metals together as the O between them made way, or by making room for a lone pair on any Sn, Sb or Ge. It had no learned potential, hops or settling, so how fast its form arises is unknown, and charge 0 wasn't started from it. A formation energy has the Fermi level at the conduction edge, counts O from ½O₂ and H from ½H₂ at rest, and has Kumagai and Oba's correction for a charge's images. A level (q/q′) is the Fermi level at which those charges tie. Levels are counted from the same method's conduction edge in the perfect cell, with its atoms at rest, so a negative one is in the gap and a positive one in the band. A site that has no such form, as one that traps nothing, has no value. Two sites of a cell that give the same values, as where they lead to one form, count once. The methods share their sites, so they can agree on a difference that is only the sites' scatter, and the margin is only about one standard error of a difference. A random sample of defects was repeated, across some tens of amorphous oxides of In or Sn with various other cations. From each method's conduction edge, 136 levels lay on average 0.53 eV higher in r²SCAN than in the RPA with G₀W₀'s edge, and 0.38 higher in HSE06 (20 and 14% of G₀W₀'s gap). DD-PBE0's and HISS's differed from the RPA's by 2 and 4% of it (root mean squares), though their gaps are 19 and 23% wider. None of those was a one-electron level, or that of a hydroxyl's own search. Shallow forms may ionise in a larger cell. Nothing that this method gives for defects in this film has been checked against measurements. Against six measured amorphous oxides with Sn or Mg, HSE06's gaps were on average 31% too narrow, and HISS's and DD-PBE0's 12 and 15% off (root mean squares). What follows is of the same method in oxides of In, Ga and Zn alone. We found no measured thermodynamic level or formation energy of this defect in an amorphous film, so those and their trends with composition are unchecked. r²SCAN and HSE06 make H a shallow donor in crystalline ZnO, In₂O₃ and β-Ga₂O₃, as H or muonium is observed to be, while DD-PBE0 and HISS put its (+1/−1) level 0.3 eV under β-Ga₂O₃'s conduction edge. In dense amorphous InGaZnO₄ each method makes the lowest H⁺ stabler than the lowest H⁻ up to the conduction edge, in all eight cells, and in HSE06 no neutral atom was stable at any of 58 sites, as measured carriers and muons imply. A hydroxyl beside two trapped electrons, which was searched after that check, is stabler than the cell's lowest H⁺ at the edge in one of them in DD-PBE0 and HISS, and in none in r²SCAN or HSE06. With no bar set, H⁻'s filled level there (at the 50 or so sites where it stood out from the valence band) was on average 27% shallower in HSE06 than a measured state that grows with H but may be OH's, and 3 to 6% deeper in HISS and DD-PBE0. Five of hydrogen's harmonic wavenumbers in crystalline ZnO and In₂O₃ were 5.3% from measured ones in r²SCAN (root mean square, with the stretches' anharmonicity taken out), which just misses our bar of 5%. HSE06's gap of amorphous InGaZnO₄ is 21% under measured ones, and DD-PBE0's and HISS's are 8 to 9% over."}], "members": [{"member": "Ga₂O₃, in cells of 180 atoms, cooled at 10 K/ps", "note": "Over 30 of 32 sites, with a standard error of about 0.08.", "r²SCAN": -0.18, "HSE06": -0.21, "DD-PBE0": -0.17, "HISS": -0.11, "HSE06, relaxed": -0.21}, {"member": "Ga:Sn = 1:1, in cells of 154 atoms, cooled at 30 K/ps", "note": "Over 12 of 12 sites, with a standard error of about 0.13. At 6 of those 12 sites it rests on a form that is shallow in r²SCAN, with a filled level over the conduction edge or within 0.3 eV of it, and half or more of such forms ionised in a larger cell of an In–Ga–Zn oxide.", "r²SCAN": -1.1, "HSE06": -1.18, "DD-PBE0": -1.14, "HISS": -1.0, "HSE06, relaxed": -1.19}, {"member": "SnO₂, in cells of 156 atoms, cooled at 30 K/ps", "note": "Over 13 of 18 sites, with a standard error of about 0.14. At 6 of those 13 sites it rests on a form that is shallow in r²SCAN, with a filled level over the conduction edge or within 0.3 eV of it, and half or more of such forms ionised in a larger cell of an In–Ga–Zn oxide.", "r²SCAN": -1.24, "HSE06": -1.3, "DD-PBE0": -1.28, "HISS": -1.16, "HSE06, relaxed": -1.31}], "agreement": {"margin": 0.19, "all methods": {"on_each_member's_sign": {"agree": 2, "disagree": 0, "too_close_to_tell": 1}, "on_each_pair's_order": {"agree": 2, "disagree": 0, "too_close_to_tell": 1}}, "HSE06 against r²SCAN": {"on_each_member's_sign": {"agree": 2, "disagree": 0, "too_close_to_tell": 1}, "on_each_pair's_order": {"agree": 2, "disagree": 0, "too_close_to_tell": 1}, "mean_difference": -0.0567, "mean_absolute_difference_as_percent_of_the_mean_size": 6.7, "mean_absolute_difference_in_changes_between_members_as_percent_of_their_mean_size": 4.7}, "DD-PBE0 against r²SCAN": {"on_each_member's_sign": {"agree": 2, "disagree": 0, "too_close_to_tell": 1}, "on_each_pair's_order": {"agree": 2, "disagree": 0, "too_close_to_tell": 1}, "mean_difference": -0.0233, "mean_absolute_difference_as_percent_of_the_mean_size": 3.6, "mean_absolute_difference_in_changes_between_members_as_percent_of_their_mean_size": 4.7}, "HISS against r²SCAN": {"on_each_member's_sign": {"agree": 2, "disagree": 0, "too_close_to_tell": 1}, "on_each_pair's_order": {"agree": 2, "disagree": 0, "too_close_to_tell": 1}, "mean_difference": 0.0833, "mean_absolute_difference_as_percent_of_the_mean_size": 9.9, "mean_absolute_difference_in_changes_between_members_as_percent_of_their_mean_size": 2.8}, "HSE06, relaxed against r²SCAN": {"on_each_member's_sign": {"agree": 2, "disagree": 0, "too_close_to_tell": 1}, "on_each_pair's_order": {"agree": 2, "disagree": 0, "too_close_to_tell": 1}, "mean_difference": -0.0633, "mean_absolute_difference_as_percent_of_the_mean_size": 7.5, "mean_absolute_difference_in_changes_between_members_as_percent_of_their_mean_size": 5.7}}}, {"quantity": "the mean over sites of the barrier of the lowest hop found at charge +1 (the proton moves to another O), in eV", "methods_and_checks": [{"for": ["Ga₂O₃, in cells of 180 atoms, cooled at 10 K/ps"], "about": "Plane-wave PAW DFT, in periodic amorphous cells of about 72 metal atoms that a learned potential quenched and r²SCAN relaxed. r²SCAN found the structures, and the hybrids are single points there. DD-PBE0 has 1/ε∞ of exact exchange, and HISS is a double range-separated hybrid. \"HSE06, relaxed\" is no single point, but has each structure converged again in HSE06. At each charge DFT relaxed starting structures about the site, and for a full shell that stayed there a learned potential proposed more. The lowest form at the site was taken, which needn't be the lowest in the cell. Where hops were searched, it then settled, step by step, into any lower minimum that it reaches with its electrons kept, either over less than 0.2 eV or, if that minimum is no hop away, by a way no higher than its lowest hop. Values are for the settled form unless they say otherwise. H was searched throughout one sphere, of radius 3.5 Å about an O, so its forms lie at different places. At +1 it's a hydroxyl. At −1 it was searched as H⁻ on metal, and separately as a hydroxyl beside two electrons that metals trap within 4.2 Å of the H, and a level takes the lower of those in each method unless it says otherwise. That second search mostly began by drawing two metals together as the O between them made way. It had no learned potential, hops or settling, so how fast its form arises is unknown, and charge 0 wasn't started from it. A hop moves an O or H by over 1.5 Å to another site, or changes what an H is bonded to. It keeps any trapped electrons at every minimum and saddle on its way, and in r²SCAN has a barrier back of at least 0.15 eV. Its barrier is r²SCAN's highest saddle over the start, with no zero-point energy or correction for images. Where it has several, those within 0.1 eV of that one were tested too, and some lower ones, as where its prefactor is large. Its rate adds the waiting time over any of them that lengthens the wait by a quarter or more in some method. An untested one may still be the slowest. A rate is along that one way, and counts no time in any minimum but the start. A hop's end may fall further. A single hop may be undone, so these aren't the activation energies of diffusion. A hop is a site's lowest of its sort in r²SCAN, even where the defect would sooner ionise. A site has no value where none of that sort was converged, and may have none where its search suggests a lower one, so those that have one needn't be typical. Nor has it one in a method in which the hop is shallow, with a filled level at its start or a counted saddle over the conduction edge or within 0.3 eV of it. Two sites of a cell that give the same values, as where they lead to one form, count once. The methods share their sites, so they can agree on a difference that is only the sites' scatter, and the margin is only about one standard error of a difference. Against the RPA at the same structures, 36 barriers of defects with H were on average 12% lower in r²SCAN, and 7 to 8% in HSE06 and DD-PBE0, while HISS's scattered by 12%. For 24 of bare vacancies, the root mean square difference was 5% in HSE06 and DD-PBE0, 10% in r²SCAN and 14% in HISS. Converged again in cells eight times as large, in r²SCAN at the lower cutoff, 61 barriers moved by 0.10 eV (root mean square; 12% of their mean), and most where the defect rearranges the film widely. Nine more had saddles whose filled level lay over r²SCAN's conduction edge or within 0.3 eV of it, and at least four of those ionised. Even with their electrons kept at the defect, the nine fell by 25% on average (17% in HSE06 at those structures), and two by over 75%. We found no measurement of single hops in a film, or of H⁻'s, so only H⁺'s long-range diffusion was tested. For H⁺ in crystalline In₂O₃, HSE06's diffusivity at 450 °C was 6 times the measured one, within our bar of 30 times, but its activation energy was 44% (0.21 eV) too high, which misses our bar of 25%. In amorphous InGaZnO₄, HSE06's diffusivity (a geometric mean of eight cells) was off from four measured ones by a factor of 12 (from the logarithms' root mean square), within the bar of 30, being about 12 times too low at 100 °C and 19 times too high at 400. Its activation energy was 54% (0.44 eV) over the slope through those four, which misses the bar of 25%, and the other methods' were 46 to 68% over. The search was widened after the first comparison, in which HSE06 had a factor of 14 and 61%. The four are from one study, by way of a later paper's figure, of films rich in H whose ratio we took to be 1:1:1, and don't lie on one line: deuterium's slope up to 200 °C is 0.89 eV, and H's from 300 °C is 1.29. In crystalline ZnO, where we set no bar as measured slopes disagree, HSE06's diffusivity at 300 °C was about 85 times two measured ones, which traps may lower. Models of films' anneals and transistors' drift that were built on like calculations have missed their tests against measurements."}, {"for": ["Ga:Sn = 1:1, in cells of 154 atoms, cooled at 30 K/ps", "SnO₂, in cells of 156 atoms, cooled at 30 K/ps"], "about": "Plane-wave PAW DFT, in periodic amorphous cells of 52 to 72 metal atoms that a learned potential quenched and r²SCAN relaxed. r²SCAN found the structures, and the hybrids are single points there. DD-PBE0 has 1/ε∞ of exact exchange, and HISS is a double range-separated hybrid. \"HSE06, relaxed\" is no single point, but has each structure converged again in HSE06. At each charge DFT relaxed starting structures about the site, and for a full shell that stayed there a learned potential proposed more. The lowest form at the site was taken, which needn't be the lowest in the cell. Where hops were searched, it then settled, step by step, into any lower minimum that it reaches with its electrons kept, either over less than 0.2 eV or, if that minimum is no hop away, by a way no higher than its lowest hop. Values are for the settled form unless they say otherwise. H was searched throughout one sphere, of radius 3.5 Å about an O, so its forms lie at different places. At +1 it's a hydroxyl. At −1 it was searched as H⁻ on metal, and separately as a hydroxyl beside two electrons that metals trap within 4.2 Å of the H, and a level takes the lower of those in each method unless it says otherwise. That second search mostly began by drawing two metals together as the O between them made way, or by making room for a lone pair on any Sn, Sb or Ge. It had no learned potential, hops or settling, so how fast its form arises is unknown, and charge 0 wasn't started from it. A hop moves an O or H by over 1.5 Å to another site, or changes what an H is bonded to. It keeps any trapped electrons at every minimum and saddle on its way, and in r²SCAN has a barrier back of at least 0.15 eV. Its barrier is r²SCAN's highest saddle over the start, with no zero-point energy or correction for images. Where it has several, those within 0.1 eV of that one were tested too, and some lower ones, as where its prefactor is large. Its rate adds the waiting time over any of them that lengthens the wait by a quarter or more in some method. An untested one may still be the slowest. A rate is along that one way, and counts no time in any minimum but the start. A hop's end may fall further. A single hop may be undone, so these aren't the activation energies of diffusion. A hop is a site's lowest of its sort in r²SCAN, even where the defect would sooner ionise. A site has no value where none of that sort was converged, and may have none where its search suggests a lower one, so those that have one needn't be typical. Nor has it one in a method in which the hop is shallow, with a filled level at its start or a counted saddle over the conduction edge or within 0.3 eV of it. Two sites of a cell that give the same values, as where they lead to one form, count once. The methods share their sites, so they can agree on a difference that is only the sites' scatter, and the margin is only about one standard error of a difference. A random sample of defects was repeated, across some tens of amorphous oxides of In or Sn with various other cations. Against the RPA at the same structures, 227 barriers differed by 14% of their mean in r²SCAN, 8% in HSE06, 7% in DD-PBE0 and 18% in HISS (root mean squares). On average r²SCAN's were 7% lower, and HISS's 7% higher. The following tests are of the same methods in amorphous In–Ga–Zn oxides, and not in this film. Converged again in cells eight times as large, in r²SCAN at the lower cutoff, 61 barriers moved by 0.10 eV (root mean square; 12% of their mean), and most where the defect rearranges the film widely. Nine more had saddles whose filled level lay over r²SCAN's conduction edge or within 0.3 eV of it, and at least four of those ionised. Even with their electrons kept at the defect, the nine fell by 25% on average (17% in HSE06 at those structures), and two by over 75%. Nothing that this method gives for defects in this film has been checked against measurements. Against six measured amorphous oxides with Sn or Mg, HSE06's gaps were on average 31% too narrow, and HISS's and DD-PBE0's 12 and 15% off (root mean squares). What follows is of the same method in oxides of In, Ga and Zn alone. We found no measurement of single hops in a film, or of H⁻'s, so only H⁺'s long-range diffusion was tested. For H⁺ in crystalline In₂O₃, HSE06's diffusivity at 450 °C was 6 times the measured one, within our bar of 30 times, but its activation energy was 44% (0.21 eV) too high, which misses our bar of 25%. In amorphous InGaZnO₄, HSE06's diffusivity (a geometric mean of eight cells) was off from four measured ones by a factor of 12 (from the logarithms' root mean square), within the bar of 30, being about 12 times too low at 100 °C and 19 times too high at 400. Its activation energy was 54% (0.44 eV) over the slope through those four, which misses the bar of 25%, and the other methods' were 46 to 68% over. The search was widened after the first comparison, in which HSE06 had a factor of 14 and 61%. The four are from one study, by way of a later paper's figure, of films rich in H whose ratio we took to be 1:1:1, and don't lie on one line: deuterium's slope up to 200 °C is 0.89 eV, and H's from 300 °C is 1.29. In crystalline ZnO, where we set no bar as measured slopes disagree, HSE06's diffusivity at 300 °C was about 85 times two measured ones, which traps may lower. Models of films' anneals and transistors' drift that were built on like calculations have missed their tests against measurements."}], "members": [{"member": "Ga₂O₃, in cells of 180 atoms, cooled at 10 K/ps", "note": "Over 28 of 32 sites, with a standard error of about 0.04.", "r²SCAN": 0.66, "HSE06": 0.67, "DD-PBE0": 0.68, "HISS": 0.71, "HSE06, relaxed": 0.67}, {"member": "Ga:Sn = 1:1, in cells of 154 atoms, cooled at 30 K/ps", "note": "Over 10 of 12 sites, with a standard error of about 0.07.", "r²SCAN": 0.6, "HSE06": 0.63, "DD-PBE0": 0.65, "HISS": 0.71, "HSE06, relaxed": 0.63}, {"member": "SnO₂, in cells of 156 atoms, cooled at 30 K/ps", "note": "Over 13 of 18 sites, with a standard error of about 0.08.", "r²SCAN": 0.5, "HSE06": 0.54, "DD-PBE0": 0.55, "HISS": 0.62, "HSE06, relaxed": 0.54}], "agreement": {"margin": 0.11, "all methods": {"on_each_member's_sign": {"agree": 3, "disagree": 0}, "on_each_pair's_order": {"agree": 0, "disagree": 0, "too_close_to_tell": 3}}, "HSE06 against r²SCAN": {"on_each_member's_sign": {"agree": 3, "disagree": 0}, "on_each_pair's_order": {"agree": 1, "disagree": 0, "too_close_to_tell": 2}, "mean_difference": 0.0267, "mean_absolute_difference_as_percent_of_the_mean_size": 4.5, "mean_absolute_difference_in_changes_between_members_as_percent_of_their_mean_size": null}, "DD-PBE0 against r²SCAN": {"on_each_member's_sign": {"agree": 3, "disagree": 0}, "on_each_pair's_order": {"agree": 1, "disagree": 0, "too_close_to_tell": 2}, "mean_difference": 0.04, "mean_absolute_difference_as_percent_of_the_mean_size": 6.8, "mean_absolute_difference_in_changes_between_members_as_percent_of_their_mean_size": null}, "HISS against r²SCAN": {"on_each_member's_sign": {"agree": 3, "disagree": 0}, "on_each_pair's_order": {"agree": 0, "disagree": 0, "too_close_to_tell": 3}, "mean_difference": 0.0933, "mean_absolute_difference_as_percent_of_the_mean_size": 15.9, "mean_absolute_difference_in_changes_between_members_as_percent_of_their_mean_size": null}, "HSE06, relaxed against r²SCAN": {"on_each_member's_sign": {"agree": 3, "disagree": 0}, "on_each_pair's_order": {"agree": 1, "disagree": 0, "too_close_to_tell": 2}, "mean_difference": 0.0267, "mean_absolute_difference_as_percent_of_the_mean_size": 4.5, "mean_absolute_difference_in_changes_between_members_as_percent_of_their_mean_size": null}}}, {"quantity": "the mean over sites of log10 of the rate per second of the lowest hop found at charge +1 (the proton moves to another O), at 400 °C", "methods_and_checks": [{"for": ["Ga₂O₃, in cells of 180 atoms, cooled at 10 K/ps"], "about": "Plane-wave PAW DFT, in periodic amorphous cells of about 72 metal atoms that a learned potential quenched and r²SCAN relaxed. r²SCAN found the structures, and the hybrids are single points there. DD-PBE0 has 1/ε∞ of exact exchange, and HISS is a double range-separated hybrid. \"HSE06, relaxed\" is no single point, but has each structure converged again in HSE06. At each charge DFT relaxed starting structures about the site, and for a full shell that stayed there a learned potential proposed more. The lowest form at the site was taken, which needn't be the lowest in the cell. Where hops were searched, it then settled, step by step, into any lower minimum that it reaches with its electrons kept, either over less than 0.2 eV or, if that minimum is no hop away, by a way no higher than its lowest hop. Values are for the settled form unless they say otherwise. H was searched throughout one sphere, of radius 3.5 Å about an O, so its forms lie at different places. At +1 it's a hydroxyl. At −1 it was searched as H⁻ on metal, and separately as a hydroxyl beside two electrons that metals trap within 4.2 Å of the H, and a level takes the lower of those in each method unless it says otherwise. That second search mostly began by drawing two metals together as the O between them made way. It had no learned potential, hops or settling, so how fast its form arises is unknown, and charge 0 wasn't started from it. A hop moves an O or H by over 1.5 Å to another site, or changes what an H is bonded to. It keeps any trapped electrons at every minimum and saddle on its way, and in r²SCAN has a barrier back of at least 0.15 eV. Its barrier is r²SCAN's highest saddle over the start, with no zero-point energy or correction for images. Where it has several, those within 0.1 eV of that one were tested too, and some lower ones, as where its prefactor is large. Its rate adds the waiting time over any of them that lengthens the wait by a quarter or more in some method. An untested one may still be the slowest. A rate is along that one way, and counts no time in any minimum but the start. A hop's end may fall further. A single hop may be undone, so these aren't the activation energies of diffusion. A hop is a site's lowest of its sort in r²SCAN, even where the defect would sooner ionise. A site has no value where none of that sort was converged, and may have none where its search suggests a lower one, so those that have one needn't be typical. Nor has it one in a method in which the hop is shallow, with a filled level at its start or a counted saddle over the conduction edge or within 0.3 eV of it. Rates are from harmonic transition-state theory with quantum modes and no thermal expansion, times Skodje and Truhlar's tunnelling factor for a parabolic barrier. A prefactor is one saddle's rate divided by exp(−barrier/kT), so it includes the zero-point energy, which the barrier leaves out. Every method's rate has r²SCAN's prefactor, in which any other mode within 15 cm⁻¹ of zero counts as 15. Two sites of a cell that give the same values, as where they lead to one form, count once. The methods share their sites, so they can agree on a difference that is only the sites' scatter, and the margin is only about one standard error of a difference. Against the RPA at the same structures, 36 barriers of defects with H were on average 12% lower in r²SCAN, and 7 to 8% in HSE06 and DD-PBE0, while HISS's scattered by 12%. For 24 of bare vacancies, the root mean square difference was 5% in HSE06 and DD-PBE0, 10% in r²SCAN and 14% in HISS. Converged again in cells eight times as large, in r²SCAN at the lower cutoff, 61 barriers moved by 0.10 eV (root mean square; 12% of their mean), and most where the defect rearranges the film widely. Nine more had saddles whose filled level lay over r²SCAN's conduction edge or within 0.3 eV of it, and at least four of those ionised. Even with their electrons kept at the defect, the nine fell by 25% on average (17% in HSE06 at those structures), and two by over 75%. We found no measurement of single hops in a film, or of H⁻'s, so only H⁺'s long-range diffusion was tested. For H⁺ in crystalline In₂O₃, HSE06's diffusivity at 450 °C was 6 times the measured one, within our bar of 30 times, but its activation energy was 44% (0.21 eV) too high, which misses our bar of 25%. In amorphous InGaZnO₄, HSE06's diffusivity (a geometric mean of eight cells) was off from four measured ones by a factor of 12 (from the logarithms' root mean square), within the bar of 30, being about 12 times too low at 100 °C and 19 times too high at 400. Its activation energy was 54% (0.44 eV) over the slope through those four, which misses the bar of 25%, and the other methods' were 46 to 68% over. The search was widened after the first comparison, in which HSE06 had a factor of 14 and 61%. The four are from one study, by way of a later paper's figure, of films rich in H whose ratio we took to be 1:1:1, and don't lie on one line: deuterium's slope up to 200 °C is 0.89 eV, and H's from 300 °C is 1.29. In crystalline ZnO, where we set no bar as measured slopes disagree, HSE06's diffusivity at 300 °C was about 85 times two measured ones, which traps may lower. Models of films' anneals and transistors' drift that were built on like calculations have missed their tests against measurements."}, {"for": ["Ga:Sn = 1:1, in cells of 154 atoms, cooled at 30 K/ps", "SnO₂, in cells of 156 atoms, cooled at 30 K/ps"], "about": "Plane-wave PAW DFT, in periodic amorphous cells of 52 to 72 metal atoms that a learned potential quenched and r²SCAN relaxed. r²SCAN found the structures, and the hybrids are single points there. DD-PBE0 has 1/ε∞ of exact exchange, and HISS is a double range-separated hybrid. \"HSE06, relaxed\" is no single point, but has each structure converged again in HSE06. At each charge DFT relaxed starting structures about the site, and for a full shell that stayed there a learned potential proposed more. The lowest form at the site was taken, which needn't be the lowest in the cell. Where hops were searched, it then settled, step by step, into any lower minimum that it reaches with its electrons kept, either over less than 0.2 eV or, if that minimum is no hop away, by a way no higher than its lowest hop. Values are for the settled form unless they say otherwise. H was searched throughout one sphere, of radius 3.5 Å about an O, so its forms lie at different places. At +1 it's a hydroxyl. At −1 it was searched as H⁻ on metal, and separately as a hydroxyl beside two electrons that metals trap within 4.2 Å of the H, and a level takes the lower of those in each method unless it says otherwise. That second search mostly began by drawing two metals together as the O between them made way, or by making room for a lone pair on any Sn, Sb or Ge. It had no learned potential, hops or settling, so how fast its form arises is unknown, and charge 0 wasn't started from it. A hop moves an O or H by over 1.5 Å to another site, or changes what an H is bonded to. It keeps any trapped electrons at every minimum and saddle on its way, and in r²SCAN has a barrier back of at least 0.15 eV. Its barrier is r²SCAN's highest saddle over the start, with no zero-point energy or correction for images. Where it has several, those within 0.1 eV of that one were tested too, and some lower ones, as where its prefactor is large. Its rate adds the waiting time over any of them that lengthens the wait by a quarter or more in some method. An untested one may still be the slowest. A rate is along that one way, and counts no time in any minimum but the start. A hop's end may fall further. A single hop may be undone, so these aren't the activation energies of diffusion. A hop is a site's lowest of its sort in r²SCAN, even where the defect would sooner ionise. A site has no value where none of that sort was converged, and may have none where its search suggests a lower one, so those that have one needn't be typical. Nor has it one in a method in which the hop is shallow, with a filled level at its start or a counted saddle over the conduction edge or within 0.3 eV of it. Rates are from harmonic transition-state theory with quantum modes and no thermal expansion, times Skodje and Truhlar's tunnelling factor for a parabolic barrier. A prefactor is one saddle's rate divided by exp(−barrier/kT), so it includes the zero-point energy, which the barrier leaves out. Every method's rate has r²SCAN's prefactor, in which any other mode within 15 cm⁻¹ of zero counts as 15. Two sites of a cell that give the same values, as where they lead to one form, count once. The methods share their sites, so they can agree on a difference that is only the sites' scatter, and the margin is only about one standard error of a difference. A random sample of defects was repeated, across some tens of amorphous oxides of In or Sn with various other cations. Against the RPA at the same structures, 227 barriers differed by 14% of their mean in r²SCAN, 8% in HSE06, 7% in DD-PBE0 and 18% in HISS (root mean squares). On average r²SCAN's were 7% lower, and HISS's 7% higher. The following tests are of the same methods in amorphous In–Ga–Zn oxides, and not in this film. Converged again in cells eight times as large, in r²SCAN at the lower cutoff, 61 barriers moved by 0.10 eV (root mean square; 12% of their mean), and most where the defect rearranges the film widely. Nine more had saddles whose filled level lay over r²SCAN's conduction edge or within 0.3 eV of it, and at least four of those ionised. Even with their electrons kept at the defect, the nine fell by 25% on average (17% in HSE06 at those structures), and two by over 75%. Nothing that this method gives for defects in this film has been checked against measurements. Against six measured amorphous oxides with Sn or Mg, HSE06's gaps were on average 31% too narrow, and HISS's and DD-PBE0's 12 and 15% off (root mean squares). What follows is of the same method in oxides of In, Ga and Zn alone. We found no measurement of single hops in a film, or of H⁻'s, so only H⁺'s long-range diffusion was tested. For H⁺ in crystalline In₂O₃, HSE06's diffusivity at 450 °C was 6 times the measured one, within our bar of 30 times, but its activation energy was 44% (0.21 eV) too high, which misses our bar of 25%. In amorphous InGaZnO₄, HSE06's diffusivity (a geometric mean of eight cells) was off from four measured ones by a factor of 12 (from the logarithms' root mean square), within the bar of 30, being about 12 times too low at 100 °C and 19 times too high at 400. Its activation energy was 54% (0.44 eV) over the slope through those four, which misses the bar of 25%, and the other methods' were 46 to 68% over. The search was widened after the first comparison, in which HSE06 had a factor of 14 and 61%. The four are from one study, by way of a later paper's figure, of films rich in H whose ratio we took to be 1:1:1, and don't lie on one line: deuterium's slope up to 200 °C is 0.89 eV, and H's from 300 °C is 1.29. In crystalline ZnO, where we set no bar as measured slopes disagree, HSE06's diffusivity at 300 °C was about 85 times two measured ones, which traps may lower. Models of films' anneals and transistors' drift that were built on like calculations have missed their tests against measurements."}], "members": [{"member": "Ga₂O₃, in cells of 180 atoms, cooled at 10 K/ps", "note": "Over 28 of 32 sites, with a standard error of about 0.34.", "r²SCAN": 8.5, "HSE06": 8.4, "DD-PBE0": 8.3, "HISS": 8.1, "HSE06, relaxed": 8.4}, {"member": "Ga:Sn = 1:1, in cells of 154 atoms, cooled at 30 K/ps", "note": "Over 10 of 12 sites, with a standard error of about 0.44.", "r²SCAN": 9.2, "HSE06": 9.0, "DD-PBE0": 8.8, "HISS": 8.4, "HSE06, relaxed": 8.9}, {"member": "SnO₂, in cells of 156 atoms, cooled at 30 K/ps", "note": "Over 13 of 18 sites, with a standard error of about 0.59.", "r²SCAN": 9.4, "HSE06": 9.1, "DD-PBE0": 9.1, "HISS": 8.6, "HSE06, relaxed": 9.1}], "agreement": {"margin": 0.83, "all methods": {"on_each_member's_sign": {"agree": 3, "disagree": 0}, "on_each_pair's_order": {"agree": 0, "disagree": 0, "too_close_to_tell": 3}}, "HSE06 against r²SCAN": {"on_each_member's_sign": {"agree": 3, "disagree": 0}, "on_each_pair's_order": {"agree": 0, "disagree": 0, "too_close_to_tell": 3}, "mean_difference": -0.2, "mean_absolute_difference_as_percent_of_the_mean_size": 2.2, "mean_absolute_difference_in_changes_between_members_as_percent_of_their_mean_size": null}, "DD-PBE0 against r²SCAN": {"on_each_member's_sign": {"agree": 3, "disagree": 0}, "on_each_pair's_order": {"agree": 0, "disagree": 0, "too_close_to_tell": 3}, "mean_difference": -0.3, "mean_absolute_difference_as_percent_of_the_mean_size": 3.3, "mean_absolute_difference_in_changes_between_members_as_percent_of_their_mean_size": null}, "HISS against r²SCAN": {"on_each_member's_sign": {"agree": 3, "disagree": 0}, "on_each_pair's_order": {"agree": 0, "disagree": 0, "too_close_to_tell": 3}, "mean_difference": -0.667, "mean_absolute_difference_as_percent_of_the_mean_size": 7.4, "mean_absolute_difference_in_changes_between_members_as_percent_of_their_mean_size": null}, "HSE06, relaxed against r²SCAN": {"on_each_member's_sign": {"agree": 3, "disagree": 0}, "on_each_pair's_order": {"agree": 0, "disagree": 0, "too_close_to_tell": 3}, "mean_difference": -0.233, "mean_absolute_difference_as_percent_of_the_mean_size": 2.6, "mean_absolute_difference_in_changes_between_members_as_percent_of_their_mean_size": null}}}, {"quantity": "the mean over sites of the barrier of the lowest hop found at charge −1 (H moves among the metals), in eV", "methods_and_checks": [{"for": ["Ga₂O₃, in cells of 180 atoms, cooled at 10 K/ps"], "about": "Plane-wave PAW DFT, in periodic amorphous cells of about 72 metal atoms that a learned potential quenched and r²SCAN relaxed. r²SCAN found the structures, and the hybrids are single points there. DD-PBE0 has 1/ε∞ of exact exchange, and HISS is a double range-separated hybrid. \"HSE06, relaxed\" is no single point, but has each structure converged again in HSE06. At each charge DFT relaxed starting structures about the site, and for a full shell that stayed there a learned potential proposed more. The lowest form at the site was taken, which needn't be the lowest in the cell. Where hops were searched, it then settled, step by step, into any lower minimum that it reaches with its electrons kept, either over less than 0.2 eV or, if that minimum is no hop away, by a way no higher than its lowest hop. Values are for the settled form unless they say otherwise. H was searched throughout one sphere, of radius 3.5 Å about an O, so its forms lie at different places. At +1 it's a hydroxyl. At −1 it was searched as H⁻ on metal, and separately as a hydroxyl beside two electrons that metals trap within 4.2 Å of the H, and a level takes the lower of those in each method unless it says otherwise. That second search mostly began by drawing two metals together as the O between them made way. It had no learned potential, hops or settling, so how fast its form arises is unknown, and charge 0 wasn't started from it. A hop moves an O or H by over 1.5 Å to another site, or changes what an H is bonded to. It keeps any trapped electrons at every minimum and saddle on its way, and in r²SCAN has a barrier back of at least 0.15 eV. Its barrier is r²SCAN's highest saddle over the start, with no zero-point energy or correction for images. Where it has several, those within 0.1 eV of that one were tested too, and some lower ones, as where its prefactor is large. Its rate adds the waiting time over any of them that lengthens the wait by a quarter or more in some method. An untested one may still be the slowest. A rate is along that one way, and counts no time in any minimum but the start. A hop's end may fall further. A single hop may be undone, so these aren't the activation energies of diffusion. A hop is a site's lowest of its sort in r²SCAN, even where the defect would sooner ionise. A site has no value where none of that sort was converged, and may have none where its search suggests a lower one, so those that have one needn't be typical. Nor has it one in a method in which the hop is shallow, with a filled level at its start or a counted saddle over the conduction edge or within 0.3 eV of it. Two sites of a cell that give the same values, as where they lead to one form, count once. The methods share their sites, so they can agree on a difference that is only the sites' scatter, and the margin is only about one standard error of a difference. Against the RPA at the same structures, 36 barriers of defects with H were on average 12% lower in r²SCAN, and 7 to 8% in HSE06 and DD-PBE0, while HISS's scattered by 12%. For 24 of bare vacancies, the root mean square difference was 5% in HSE06 and DD-PBE0, 10% in r²SCAN and 14% in HISS. Converged again in cells eight times as large, in r²SCAN at the lower cutoff, 61 barriers moved by 0.10 eV (root mean square; 12% of their mean), and most where the defect rearranges the film widely. Nine more had saddles whose filled level lay over r²SCAN's conduction edge or within 0.3 eV of it, and at least four of those ionised. Even with their electrons kept at the defect, the nine fell by 25% on average (17% in HSE06 at those structures), and two by over 75%. We found no measurement of single hops in a film, or of H⁻'s, so only H⁺'s long-range diffusion was tested. For H⁺ in crystalline In₂O₃, HSE06's diffusivity at 450 °C was 6 times the measured one, within our bar of 30 times, but its activation energy was 44% (0.21 eV) too high, which misses our bar of 25%. In amorphous InGaZnO₄, HSE06's diffusivity (a geometric mean of eight cells) was off from four measured ones by a factor of 12 (from the logarithms' root mean square), within the bar of 30, being about 12 times too low at 100 °C and 19 times too high at 400. Its activation energy was 54% (0.44 eV) over the slope through those four, which misses the bar of 25%, and the other methods' were 46 to 68% over. The search was widened after the first comparison, in which HSE06 had a factor of 14 and 61%. The four are from one study, by way of a later paper's figure, of films rich in H whose ratio we took to be 1:1:1, and don't lie on one line: deuterium's slope up to 200 °C is 0.89 eV, and H's from 300 °C is 1.29. In crystalline ZnO, where we set no bar as measured slopes disagree, HSE06's diffusivity at 300 °C was about 85 times two measured ones, which traps may lower. Models of films' anneals and transistors' drift that were built on like calculations have missed their tests against measurements."}, {"for": ["Ga:Sn = 1:1, in cells of 154 atoms, cooled at 30 K/ps", "SnO₂, in cells of 156 atoms, cooled at 30 K/ps"], "about": "Plane-wave PAW DFT, in periodic amorphous cells of 52 to 72 metal atoms that a learned potential quenched and r²SCAN relaxed. r²SCAN found the structures, and the hybrids are single points there. DD-PBE0 has 1/ε∞ of exact exchange, and HISS is a double range-separated hybrid. \"HSE06, relaxed\" is no single point, but has each structure converged again in HSE06. At each charge DFT relaxed starting structures about the site, and for a full shell that stayed there a learned potential proposed more. The lowest form at the site was taken, which needn't be the lowest in the cell. Where hops were searched, it then settled, step by step, into any lower minimum that it reaches with its electrons kept, either over less than 0.2 eV or, if that minimum is no hop away, by a way no higher than its lowest hop. Values are for the settled form unless they say otherwise. H was searched throughout one sphere, of radius 3.5 Å about an O, so its forms lie at different places. At +1 it's a hydroxyl. At −1 it was searched as H⁻ on metal, and separately as a hydroxyl beside two electrons that metals trap within 4.2 Å of the H, and a level takes the lower of those in each method unless it says otherwise. That second search mostly began by drawing two metals together as the O between them made way, or by making room for a lone pair on any Sn, Sb or Ge. It had no learned potential, hops or settling, so how fast its form arises is unknown, and charge 0 wasn't started from it. A hop moves an O or H by over 1.5 Å to another site, or changes what an H is bonded to. It keeps any trapped electrons at every minimum and saddle on its way, and in r²SCAN has a barrier back of at least 0.15 eV. Its barrier is r²SCAN's highest saddle over the start, with no zero-point energy or correction for images. Where it has several, those within 0.1 eV of that one were tested too, and some lower ones, as where its prefactor is large. Its rate adds the waiting time over any of them that lengthens the wait by a quarter or more in some method. An untested one may still be the slowest. A rate is along that one way, and counts no time in any minimum but the start. A hop's end may fall further. A single hop may be undone, so these aren't the activation energies of diffusion. A hop is a site's lowest of its sort in r²SCAN, even where the defect would sooner ionise. A site has no value where none of that sort was converged, and may have none where its search suggests a lower one, so those that have one needn't be typical. Nor has it one in a method in which the hop is shallow, with a filled level at its start or a counted saddle over the conduction edge or within 0.3 eV of it. Two sites of a cell that give the same values, as where they lead to one form, count once. The methods share their sites, so they can agree on a difference that is only the sites' scatter, and the margin is only about one standard error of a difference. A random sample of defects was repeated, across some tens of amorphous oxides of In or Sn with various other cations. Against the RPA at the same structures, 227 barriers differed by 14% of their mean in r²SCAN, 8% in HSE06, 7% in DD-PBE0 and 18% in HISS (root mean squares). On average r²SCAN's were 7% lower, and HISS's 7% higher. The following tests are of the same methods in amorphous In–Ga–Zn oxides, and not in this film. Converged again in cells eight times as large, in r²SCAN at the lower cutoff, 61 barriers moved by 0.10 eV (root mean square; 12% of their mean), and most where the defect rearranges the film widely. Nine more had saddles whose filled level lay over r²SCAN's conduction edge or within 0.3 eV of it, and at least four of those ionised. Even with their electrons kept at the defect, the nine fell by 25% on average (17% in HSE06 at those structures), and two by over 75%. Nothing that this method gives for defects in this film has been checked against measurements. Against six measured amorphous oxides with Sn or Mg, HSE06's gaps were on average 31% too narrow, and HISS's and DD-PBE0's 12 and 15% off (root mean squares). What follows is of the same method in oxides of In, Ga and Zn alone. We found no measurement of single hops in a film, or of H⁻'s, so only H⁺'s long-range diffusion was tested. For H⁺ in crystalline In₂O₃, HSE06's diffusivity at 450 °C was 6 times the measured one, within our bar of 30 times, but its activation energy was 44% (0.21 eV) too high, which misses our bar of 25%. In amorphous InGaZnO₄, HSE06's diffusivity (a geometric mean of eight cells) was off from four measured ones by a factor of 12 (from the logarithms' root mean square), within the bar of 30, being about 12 times too low at 100 °C and 19 times too high at 400. Its activation energy was 54% (0.44 eV) over the slope through those four, which misses the bar of 25%, and the other methods' were 46 to 68% over. The search was widened after the first comparison, in which HSE06 had a factor of 14 and 61%. The four are from one study, by way of a later paper's figure, of films rich in H whose ratio we took to be 1:1:1, and don't lie on one line: deuterium's slope up to 200 °C is 0.89 eV, and H's from 300 °C is 1.29. In crystalline ZnO, where we set no bar as measured slopes disagree, HSE06's diffusivity at 300 °C was about 85 times two measured ones, which traps may lower. Models of films' anneals and transistors' drift that were built on like calculations have missed their tests against measurements."}], "members": [{"member": "Ga₂O₃, in cells of 180 atoms, cooled at 10 K/ps", "note": "Over 30 of 32 sites, with a standard error of about 0.09. In r²SCAN the defect would probably ionise first at 2 of them.", "r²SCAN": 0.89, "HSE06": 0.9, "DD-PBE0": 0.92, "HISS": 0.96, "HSE06, relaxed": 0.9}, {"member": "Ga:Sn = 1:1, in cells of 154 atoms, cooled at 30 K/ps", "note": "Over 8 of 12 sites, with a standard error of about 0.22. In r²SCAN the defect would probably ionise first at 1 of them.", "r²SCAN": 1.12, "HSE06": 1.16, "DD-PBE0": 1.19, "HISS": 1.32, "HSE06, relaxed": 1.16}, {"member": "SnO₂, in cells of 156 atoms, cooled at 30 K/ps", "note": "Over 6 of 18 sites, with a standard error of about 0.30. In r²SCAN the defect would probably ionise first at 3 of them.", "r²SCAN": 0.79, "HSE06": 0.8, "DD-PBE0": 0.81, "HISS": 0.89, "HSE06, relaxed": 0.81}], "agreement": {"margin": 0.43, "all methods": {"on_each_member's_sign": {"agree": 3, "disagree": 0}, "on_each_pair's_order": {"agree": 0, "disagree": 0, "too_close_to_tell": 3}}, "HSE06 against r²SCAN": {"on_each_member's_sign": {"agree": 3, "disagree": 0}, "on_each_pair's_order": {"agree": 0, "disagree": 0, "too_close_to_tell": 3}, "mean_difference": 0.02, "mean_absolute_difference_as_percent_of_the_mean_size": 2.1, "mean_absolute_difference_in_changes_between_members_as_percent_of_their_mean_size": null}, "DD-PBE0 against r²SCAN": {"on_each_member's_sign": {"agree": 3, "disagree": 0}, "on_each_pair's_order": {"agree": 0, "disagree": 0, "too_close_to_tell": 3}, "mean_difference": 0.04, "mean_absolute_difference_as_percent_of_the_mean_size": 4.3, "mean_absolute_difference_in_changes_between_members_as_percent_of_their_mean_size": null}, "HISS against r²SCAN": {"on_each_member's_sign": {"agree": 3, "disagree": 0}, "on_each_pair's_order": {"agree": 0, "disagree": 0, "too_close_to_tell": 3}, "mean_difference": 0.123, "mean_absolute_difference_as_percent_of_the_mean_size": 13.2, "mean_absolute_difference_in_changes_between_members_as_percent_of_their_mean_size": null}, "HSE06, relaxed against r²SCAN": {"on_each_member's_sign": {"agree": 3, "disagree": 0}, "on_each_pair's_order": {"agree": 0, "disagree": 0, "too_close_to_tell": 3}, "mean_difference": 0.0233, "mean_absolute_difference_as_percent_of_the_mean_size": 2.5, "mean_absolute_difference_in_changes_between_members_as_percent_of_their_mean_size": null}}}, {"quantity": "the mean over sites of log10 of the rate per second of the lowest hop found at charge −1 (H moves among the metals), at 400 °C", "methods_and_checks": [{"for": ["Ga₂O₃, in cells of 180 atoms, cooled at 10 K/ps"], "about": "Plane-wave PAW DFT, in periodic amorphous cells of about 72 metal atoms that a learned potential quenched and r²SCAN relaxed. r²SCAN found the structures, and the hybrids are single points there. DD-PBE0 has 1/ε∞ of exact exchange, and HISS is a double range-separated hybrid. \"HSE06, relaxed\" is no single point, but has each structure converged again in HSE06. At each charge DFT relaxed starting structures about the site, and for a full shell that stayed there a learned potential proposed more. The lowest form at the site was taken, which needn't be the lowest in the cell. Where hops were searched, it then settled, step by step, into any lower minimum that it reaches with its electrons kept, either over less than 0.2 eV or, if that minimum is no hop away, by a way no higher than its lowest hop. Values are for the settled form unless they say otherwise. H was searched throughout one sphere, of radius 3.5 Å about an O, so its forms lie at different places. At +1 it's a hydroxyl. At −1 it was searched as H⁻ on metal, and separately as a hydroxyl beside two electrons that metals trap within 4.2 Å of the H, and a level takes the lower of those in each method unless it says otherwise. That second search mostly began by drawing two metals together as the O between them made way. It had no learned potential, hops or settling, so how fast its form arises is unknown, and charge 0 wasn't started from it. A hop moves an O or H by over 1.5 Å to another site, or changes what an H is bonded to. It keeps any trapped electrons at every minimum and saddle on its way, and in r²SCAN has a barrier back of at least 0.15 eV. Its barrier is r²SCAN's highest saddle over the start, with no zero-point energy or correction for images. Where it has several, those within 0.1 eV of that one were tested too, and some lower ones, as where its prefactor is large. Its rate adds the waiting time over any of them that lengthens the wait by a quarter or more in some method. An untested one may still be the slowest. A rate is along that one way, and counts no time in any minimum but the start. A hop's end may fall further. A single hop may be undone, so these aren't the activation energies of diffusion. A hop is a site's lowest of its sort in r²SCAN, even where the defect would sooner ionise. A site has no value where none of that sort was converged, and may have none where its search suggests a lower one, so those that have one needn't be typical. Nor has it one in a method in which the hop is shallow, with a filled level at its start or a counted saddle over the conduction edge or within 0.3 eV of it. Rates are from harmonic transition-state theory with quantum modes and no thermal expansion, times Skodje and Truhlar's tunnelling factor for a parabolic barrier. A prefactor is one saddle's rate divided by exp(−barrier/kT), so it includes the zero-point energy, which the barrier leaves out. Every method's rate has r²SCAN's prefactor, in which any other mode within 15 cm⁻¹ of zero counts as 15. Two sites of a cell that give the same values, as where they lead to one form, count once. The methods share their sites, so they can agree on a difference that is only the sites' scatter, and the margin is only about one standard error of a difference. Against the RPA at the same structures, 36 barriers of defects with H were on average 12% lower in r²SCAN, and 7 to 8% in HSE06 and DD-PBE0, while HISS's scattered by 12%. For 24 of bare vacancies, the root mean square difference was 5% in HSE06 and DD-PBE0, 10% in r²SCAN and 14% in HISS. Converged again in cells eight times as large, in r²SCAN at the lower cutoff, 61 barriers moved by 0.10 eV (root mean square; 12% of their mean), and most where the defect rearranges the film widely. Nine more had saddles whose filled level lay over r²SCAN's conduction edge or within 0.3 eV of it, and at least four of those ionised. Even with their electrons kept at the defect, the nine fell by 25% on average (17% in HSE06 at those structures), and two by over 75%. We found no measurement of single hops in a film, or of H⁻'s, so only H⁺'s long-range diffusion was tested. For H⁺ in crystalline In₂O₃, HSE06's diffusivity at 450 °C was 6 times the measured one, within our bar of 30 times, but its activation energy was 44% (0.21 eV) too high, which misses our bar of 25%. In amorphous InGaZnO₄, HSE06's diffusivity (a geometric mean of eight cells) was off from four measured ones by a factor of 12 (from the logarithms' root mean square), within the bar of 30, being about 12 times too low at 100 °C and 19 times too high at 400. Its activation energy was 54% (0.44 eV) over the slope through those four, which misses the bar of 25%, and the other methods' were 46 to 68% over. The search was widened after the first comparison, in which HSE06 had a factor of 14 and 61%. The four are from one study, by way of a later paper's figure, of films rich in H whose ratio we took to be 1:1:1, and don't lie on one line: deuterium's slope up to 200 °C is 0.89 eV, and H's from 300 °C is 1.29. In crystalline ZnO, where we set no bar as measured slopes disagree, HSE06's diffusivity at 300 °C was about 85 times two measured ones, which traps may lower. Models of films' anneals and transistors' drift that were built on like calculations have missed their tests against measurements."}, {"for": ["Ga:Sn = 1:1, in cells of 154 atoms, cooled at 30 K/ps", "SnO₂, in cells of 156 atoms, cooled at 30 K/ps"], "about": "Plane-wave PAW DFT, in periodic amorphous cells of 52 to 72 metal atoms that a learned potential quenched and r²SCAN relaxed. r²SCAN found the structures, and the hybrids are single points there. DD-PBE0 has 1/ε∞ of exact exchange, and HISS is a double range-separated hybrid. \"HSE06, relaxed\" is no single point, but has each structure converged again in HSE06. At each charge DFT relaxed starting structures about the site, and for a full shell that stayed there a learned potential proposed more. The lowest form at the site was taken, which needn't be the lowest in the cell. Where hops were searched, it then settled, step by step, into any lower minimum that it reaches with its electrons kept, either over less than 0.2 eV or, if that minimum is no hop away, by a way no higher than its lowest hop. Values are for the settled form unless they say otherwise. H was searched throughout one sphere, of radius 3.5 Å about an O, so its forms lie at different places. At +1 it's a hydroxyl. At −1 it was searched as H⁻ on metal, and separately as a hydroxyl beside two electrons that metals trap within 4.2 Å of the H, and a level takes the lower of those in each method unless it says otherwise. That second search mostly began by drawing two metals together as the O between them made way, or by making room for a lone pair on any Sn, Sb or Ge. It had no learned potential, hops or settling, so how fast its form arises is unknown, and charge 0 wasn't started from it. A hop moves an O or H by over 1.5 Å to another site, or changes what an H is bonded to. It keeps any trapped electrons at every minimum and saddle on its way, and in r²SCAN has a barrier back of at least 0.15 eV. Its barrier is r²SCAN's highest saddle over the start, with no zero-point energy or correction for images. Where it has several, those within 0.1 eV of that one were tested too, and some lower ones, as where its prefactor is large. Its rate adds the waiting time over any of them that lengthens the wait by a quarter or more in some method. An untested one may still be the slowest. A rate is along that one way, and counts no time in any minimum but the start. A hop's end may fall further. A single hop may be undone, so these aren't the activation energies of diffusion. A hop is a site's lowest of its sort in r²SCAN, even where the defect would sooner ionise. A site has no value where none of that sort was converged, and may have none where its search suggests a lower one, so those that have one needn't be typical. Nor has it one in a method in which the hop is shallow, with a filled level at its start or a counted saddle over the conduction edge or within 0.3 eV of it. Rates are from harmonic transition-state theory with quantum modes and no thermal expansion, times Skodje and Truhlar's tunnelling factor for a parabolic barrier. A prefactor is one saddle's rate divided by exp(−barrier/kT), so it includes the zero-point energy, which the barrier leaves out. Every method's rate has r²SCAN's prefactor, in which any other mode within 15 cm⁻¹ of zero counts as 15. Two sites of a cell that give the same values, as where they lead to one form, count once. The methods share their sites, so they can agree on a difference that is only the sites' scatter, and the margin is only about one standard error of a difference. A random sample of defects was repeated, across some tens of amorphous oxides of In or Sn with various other cations. Against the RPA at the same structures, 227 barriers differed by 14% of their mean in r²SCAN, 8% in HSE06, 7% in DD-PBE0 and 18% in HISS (root mean squares). On average r²SCAN's were 7% lower, and HISS's 7% higher. The following tests are of the same methods in amorphous In–Ga–Zn oxides, and not in this film. Converged again in cells eight times as large, in r²SCAN at the lower cutoff, 61 barriers moved by 0.10 eV (root mean square; 12% of their mean), and most where the defect rearranges the film widely. Nine more had saddles whose filled level lay over r²SCAN's conduction edge or within 0.3 eV of it, and at least four of those ionised. Even with their electrons kept at the defect, the nine fell by 25% on average (17% in HSE06 at those structures), and two by over 75%. Nothing that this method gives for defects in this film has been checked against measurements. Against six measured amorphous oxides with Sn or Mg, HSE06's gaps were on average 31% too narrow, and HISS's and DD-PBE0's 12 and 15% off (root mean squares). What follows is of the same method in oxides of In, Ga and Zn alone. We found no measurement of single hops in a film, or of H⁻'s, so only H⁺'s long-range diffusion was tested. For H⁺ in crystalline In₂O₃, HSE06's diffusivity at 450 °C was 6 times the measured one, within our bar of 30 times, but its activation energy was 44% (0.21 eV) too high, which misses our bar of 25%. In amorphous InGaZnO₄, HSE06's diffusivity (a geometric mean of eight cells) was off from four measured ones by a factor of 12 (from the logarithms' root mean square), within the bar of 30, being about 12 times too low at 100 °C and 19 times too high at 400. Its activation energy was 54% (0.44 eV) over the slope through those four, which misses the bar of 25%, and the other methods' were 46 to 68% over. The search was widened after the first comparison, in which HSE06 had a factor of 14 and 61%. The four are from one study, by way of a later paper's figure, of films rich in H whose ratio we took to be 1:1:1, and don't lie on one line: deuterium's slope up to 200 °C is 0.89 eV, and H's from 300 °C is 1.29. In crystalline ZnO, where we set no bar as measured slopes disagree, HSE06's diffusivity at 300 °C was about 85 times two measured ones, which traps may lower. Models of films' anneals and transistors' drift that were built on like calculations have missed their tests against measurements."}], "members": [{"member": "Ga₂O₃, in cells of 180 atoms, cooled at 10 K/ps", "note": "Over 30 of 32 sites, with a standard error of about 0.63. In r²SCAN the defect would probably ionise first at 2 of them.", "r²SCAN": 6.6, "HSE06": 6.5, "DD-PBE0": 6.3, "HISS": 6.0, "HSE06, relaxed": 6.5}, {"member": "Ga:Sn = 1:1, in cells of 154 atoms, cooled at 30 K/ps", "note": "Over 8 of 12 sites, with a standard error of about 1.68. In r²SCAN the defect would probably ionise first at 1 of them.", "r²SCAN": 4.5, "HSE06": 4.1, "DD-PBE0": 3.9, "HISS": 3.0, "HSE06, relaxed": 4.1}, {"member": "SnO₂, in cells of 156 atoms, cooled at 30 K/ps", "note": "Over 6 of 18 sites, with a standard error of about 2.15. In r²SCAN the defect would probably ionise first at 3 of them.", "r²SCAN": 6.8, "HSE06": 6.8, "DD-PBE0": 6.7, "HISS": 6.1, "HSE06, relaxed": 6.7}], "agreement": {"margin": 3.04, "all methods": {"on_each_member's_sign": {"agree": 2, "disagree": 0, "too_close_to_tell": 1}, "on_each_pair's_order": {"agree": 0, "disagree": 0, "too_close_to_tell": 3}}, "HSE06 against r²SCAN": {"on_each_member's_sign": {"agree": 3, "disagree": 0}, "on_each_pair's_order": {"agree": 0, "disagree": 0, "too_close_to_tell": 3}, "mean_difference": -0.167, "mean_absolute_difference_as_percent_of_the_mean_size": 2.8, "mean_absolute_difference_in_changes_between_members_as_percent_of_their_mean_size": null}, "DD-PBE0 against r²SCAN": {"on_each_member's_sign": {"agree": 3, "disagree": 0}, "on_each_pair's_order": {"agree": 0, "disagree": 0, "too_close_to_tell": 3}, "mean_difference": -0.333, "mean_absolute_difference_as_percent_of_the_mean_size": 5.6, "mean_absolute_difference_in_changes_between_members_as_percent_of_their_mean_size": null}, "HISS against r²SCAN": {"on_each_member's_sign": {"agree": 2, "disagree": 0, "too_close_to_tell": 1}, "on_each_pair's_order": {"agree": 0, "disagree": 0, "too_close_to_tell": 3}, "mean_difference": -0.933, "mean_absolute_difference_as_percent_of_the_mean_size": 15.6, "mean_absolute_difference_in_changes_between_members_as_percent_of_their_mean_size": null}, "HSE06, relaxed against r²SCAN": {"on_each_member's_sign": {"agree": 3, "disagree": 0}, "on_each_pair's_order": {"agree": 0, "disagree": 0, "too_close_to_tell": 3}, "mean_difference": -0.2, "mean_absolute_difference_as_percent_of_the_mean_size": 3.4, "mean_absolute_difference_in_changes_between_members_as_percent_of_their_mean_size": null}}}, {"quantity": "the mean over sites of the barrier of the lowest hop found at charge −1 (from H on metal to a hydroxyl), in eV", "methods_and_checks": [{"for": ["Ga₂O₃, in cells of 180 atoms, cooled at 10 K/ps"], "about": "Plane-wave PAW DFT, in periodic amorphous cells of about 72 metal atoms that a learned potential quenched and r²SCAN relaxed. r²SCAN found the structures, and the hybrids are single points there. DD-PBE0 has 1/ε∞ of exact exchange, and HISS is a double range-separated hybrid. \"HSE06, relaxed\" is no single point, but has each structure converged again in HSE06. At each charge DFT relaxed starting structures about the site, and for a full shell that stayed there a learned potential proposed more. The lowest form at the site was taken, which needn't be the lowest in the cell. Where hops were searched, it then settled, step by step, into any lower minimum that it reaches with its electrons kept, either over less than 0.2 eV or, if that minimum is no hop away, by a way no higher than its lowest hop. Values are for the settled form unless they say otherwise. H was searched throughout one sphere, of radius 3.5 Å about an O, so its forms lie at different places. At +1 it's a hydroxyl. At −1 it was searched as H⁻ on metal, and separately as a hydroxyl beside two electrons that metals trap within 4.2 Å of the H, and a level takes the lower of those in each method unless it says otherwise. That second search mostly began by drawing two metals together as the O between them made way. It had no learned potential, hops or settling, so how fast its form arises is unknown, and charge 0 wasn't started from it. A hop moves an O or H by over 1.5 Å to another site, or changes what an H is bonded to. It keeps any trapped electrons at every minimum and saddle on its way, and in r²SCAN has a barrier back of at least 0.15 eV. Its barrier is r²SCAN's highest saddle over the start, with no zero-point energy or correction for images. Where it has several, those within 0.1 eV of that one were tested too, and some lower ones, as where its prefactor is large. Its rate adds the waiting time over any of them that lengthens the wait by a quarter or more in some method. An untested one may still be the slowest. A rate is along that one way, and counts no time in any minimum but the start. A hop's end may fall further. A single hop may be undone, so these aren't the activation energies of diffusion. A hop is a site's lowest of its sort in r²SCAN, even where the defect would sooner ionise. A site has no value where none of that sort was converged, and may have none where its search suggests a lower one, so those that have one needn't be typical. Nor has it one in a method in which the hop is shallow, with a filled level at its start or a counted saddle over the conduction edge or within 0.3 eV of it. Two sites of a cell that give the same values, as where they lead to one form, count once. The methods share their sites, so they can agree on a difference that is only the sites' scatter, and the margin is only about one standard error of a difference. Against the RPA at the same structures, 36 barriers of defects with H were on average 12% lower in r²SCAN, and 7 to 8% in HSE06 and DD-PBE0, while HISS's scattered by 12%. For 24 of bare vacancies, the root mean square difference was 5% in HSE06 and DD-PBE0, 10% in r²SCAN and 14% in HISS. Converged again in cells eight times as large, in r²SCAN at the lower cutoff, 61 barriers moved by 0.10 eV (root mean square; 12% of their mean), and most where the defect rearranges the film widely. Nine more had saddles whose filled level lay over r²SCAN's conduction edge or within 0.3 eV of it, and at least four of those ionised. Even with their electrons kept at the defect, the nine fell by 25% on average (17% in HSE06 at those structures), and two by over 75%. We found no measurement of single hops in a film, or of H⁻'s, so only H⁺'s long-range diffusion was tested. For H⁺ in crystalline In₂O₃, HSE06's diffusivity at 450 °C was 6 times the measured one, within our bar of 30 times, but its activation energy was 44% (0.21 eV) too high, which misses our bar of 25%. In amorphous InGaZnO₄, HSE06's diffusivity (a geometric mean of eight cells) was off from four measured ones by a factor of 12 (from the logarithms' root mean square), within the bar of 30, being about 12 times too low at 100 °C and 19 times too high at 400. Its activation energy was 54% (0.44 eV) over the slope through those four, which misses the bar of 25%, and the other methods' were 46 to 68% over. The search was widened after the first comparison, in which HSE06 had a factor of 14 and 61%. The four are from one study, by way of a later paper's figure, of films rich in H whose ratio we took to be 1:1:1, and don't lie on one line: deuterium's slope up to 200 °C is 0.89 eV, and H's from 300 °C is 1.29. In crystalline ZnO, where we set no bar as measured slopes disagree, HSE06's diffusivity at 300 °C was about 85 times two measured ones, which traps may lower. Models of films' anneals and transistors' drift that were built on like calculations have missed their tests against measurements."}, {"for": ["Ga:Sn = 1:1, in cells of 154 atoms, cooled at 30 K/ps", "SnO₂, in cells of 156 atoms, cooled at 30 K/ps"], "about": "Plane-wave PAW DFT, in periodic amorphous cells of 52 to 72 metal atoms that a learned potential quenched and r²SCAN relaxed. r²SCAN found the structures, and the hybrids are single points there. DD-PBE0 has 1/ε∞ of exact exchange, and HISS is a double range-separated hybrid. \"HSE06, relaxed\" is no single point, but has each structure converged again in HSE06. At each charge DFT relaxed starting structures about the site, and for a full shell that stayed there a learned potential proposed more. The lowest form at the site was taken, which needn't be the lowest in the cell. Where hops were searched, it then settled, step by step, into any lower minimum that it reaches with its electrons kept, either over less than 0.2 eV or, if that minimum is no hop away, by a way no higher than its lowest hop. Values are for the settled form unless they say otherwise. H was searched throughout one sphere, of radius 3.5 Å about an O, so its forms lie at different places. At +1 it's a hydroxyl. At −1 it was searched as H⁻ on metal, and separately as a hydroxyl beside two electrons that metals trap within 4.2 Å of the H, and a level takes the lower of those in each method unless it says otherwise. That second search mostly began by drawing two metals together as the O between them made way, or by making room for a lone pair on any Sn, Sb or Ge. It had no learned potential, hops or settling, so how fast its form arises is unknown, and charge 0 wasn't started from it. A hop moves an O or H by over 1.5 Å to another site, or changes what an H is bonded to. It keeps any trapped electrons at every minimum and saddle on its way, and in r²SCAN has a barrier back of at least 0.15 eV. Its barrier is r²SCAN's highest saddle over the start, with no zero-point energy or correction for images. Where it has several, those within 0.1 eV of that one were tested too, and some lower ones, as where its prefactor is large. Its rate adds the waiting time over any of them that lengthens the wait by a quarter or more in some method. An untested one may still be the slowest. A rate is along that one way, and counts no time in any minimum but the start. A hop's end may fall further. A single hop may be undone, so these aren't the activation energies of diffusion. A hop is a site's lowest of its sort in r²SCAN, even where the defect would sooner ionise. A site has no value where none of that sort was converged, and may have none where its search suggests a lower one, so those that have one needn't be typical. Nor has it one in a method in which the hop is shallow, with a filled level at its start or a counted saddle over the conduction edge or within 0.3 eV of it. Two sites of a cell that give the same values, as where they lead to one form, count once. The methods share their sites, so they can agree on a difference that is only the sites' scatter, and the margin is only about one standard error of a difference. A random sample of defects was repeated, across some tens of amorphous oxides of In or Sn with various other cations. Against the RPA at the same structures, 227 barriers differed by 14% of their mean in r²SCAN, 8% in HSE06, 7% in DD-PBE0 and 18% in HISS (root mean squares). On average r²SCAN's were 7% lower, and HISS's 7% higher. The following tests are of the same methods in amorphous In–Ga–Zn oxides, and not in this film. Converged again in cells eight times as large, in r²SCAN at the lower cutoff, 61 barriers moved by 0.10 eV (root mean square; 12% of their mean), and most where the defect rearranges the film widely. Nine more had saddles whose filled level lay over r²SCAN's conduction edge or within 0.3 eV of it, and at least four of those ionised. Even with their electrons kept at the defect, the nine fell by 25% on average (17% in HSE06 at those structures), and two by over 75%. Nothing that this method gives for defects in this film has been checked against measurements. Against six measured amorphous oxides with Sn or Mg, HSE06's gaps were on average 31% too narrow, and HISS's and DD-PBE0's 12 and 15% off (root mean squares). What follows is of the same method in oxides of In, Ga and Zn alone. We found no measurement of single hops in a film, or of H⁻'s, so only H⁺'s long-range diffusion was tested. For H⁺ in crystalline In₂O₃, HSE06's diffusivity at 450 °C was 6 times the measured one, within our bar of 30 times, but its activation energy was 44% (0.21 eV) too high, which misses our bar of 25%. In amorphous InGaZnO₄, HSE06's diffusivity (a geometric mean of eight cells) was off from four measured ones by a factor of 12 (from the logarithms' root mean square), within the bar of 30, being about 12 times too low at 100 °C and 19 times too high at 400. Its activation energy was 54% (0.44 eV) over the slope through those four, which misses the bar of 25%, and the other methods' were 46 to 68% over. The search was widened after the first comparison, in which HSE06 had a factor of 14 and 61%. The four are from one study, by way of a later paper's figure, of films rich in H whose ratio we took to be 1:1:1, and don't lie on one line: deuterium's slope up to 200 °C is 0.89 eV, and H's from 300 °C is 1.29. In crystalline ZnO, where we set no bar as measured slopes disagree, HSE06's diffusivity at 300 °C was about 85 times two measured ones, which traps may lower. Models of films' anneals and transistors' drift that were built on like calculations have missed their tests against measurements."}], "members": [{"member": "Ga₂O₃, in cells of 180 atoms, cooled at 10 K/ps", "note": "Over 23 of 32 sites, with a standard error of about 0.09.", "r²SCAN": 1.33, "HSE06": 1.39, "DD-PBE0": 1.46, "HISS": 1.59, "HSE06, relaxed": 1.39}, {"member": "Ga:Sn = 1:1, in cells of 154 atoms, cooled at 30 K/ps", "note": "Over 5 of 12 sites, with a standard error of about 0.12.", "r²SCAN": 0.52, "HSE06": 0.62, "DD-PBE0": 0.67, "HISS": 0.86, "HSE06, relaxed": 0.61}, {"member": "SnO₂, in cells of 156 atoms, cooled at 30 K/ps", "note": "Over 4 of 18 sites, with a standard error of about 0.22. In r²SCAN the defect would probably ionise first at 1 of them, and the hop is shallow at 1 of them, where a larger cell would probably lower its barrier.", "HSE06": 0.73, "DD-PBE0": 0.74, "HISS": 0.83, "HSE06, relaxed": 0.73}], "agreement": {"margin": 0.31, "all methods": {"on_each_member's_sign": {"agree": 3, "disagree": 0}, "on_each_pair's_order": {"agree": 2, "disagree": 0, "too_close_to_tell": 1}}, "DD-PBE0 against HSE06": {"on_each_member's_sign": {"agree": 3, "disagree": 0}, "on_each_pair's_order": {"agree": 2, "disagree": 0, "too_close_to_tell": 1}, "mean_difference": 0.0433, "mean_absolute_difference_as_percent_of_the_mean_size": 4.7, "mean_absolute_difference_in_changes_between_members_as_percent_of_their_mean_size": 7.8}, "HISS against HSE06": {"on_each_member's_sign": {"agree": 3, "disagree": 0}, "on_each_pair's_order": {"agree": 2, "disagree": 0, "too_close_to_tell": 1}, "mean_difference": 0.18, "mean_absolute_difference_as_percent_of_the_mean_size": 19.7, "mean_absolute_difference_in_changes_between_members_as_percent_of_their_mean_size": 18.2}, "HSE06, relaxed against HSE06": {"on_each_member's_sign": {"agree": 3, "disagree": 0}, "on_each_pair's_order": {"agree": 2, "disagree": 0, "too_close_to_tell": 1}, "mean_difference": -0.00333, "mean_absolute_difference_as_percent_of_the_mean_size": 0.4, "mean_absolute_difference_in_changes_between_members_as_percent_of_their_mean_size": 1.3}, "r²SCAN against HSE06": {"on_each_member's_sign": {"agree": 2, "disagree": 0}, "on_each_pair's_order": {"agree": 1, "disagree": 0}, "mean_difference": -0.08, "mean_absolute_difference_as_percent_of_the_mean_size": 8.0, "mean_absolute_difference_in_changes_between_members_as_percent_of_their_mean_size": 5.2}}}, {"quantity": "the mean over sites of log10 of the rate per second of the lowest hop found at charge −1 (from H on metal to a hydroxyl), at 400 °C", "methods_and_checks": [{"for": ["Ga₂O₃, in cells of 180 atoms, cooled at 10 K/ps"], "about": "Plane-wave PAW DFT, in periodic amorphous cells of about 72 metal atoms that a learned potential quenched and r²SCAN relaxed. r²SCAN found the structures, and the hybrids are single points there. DD-PBE0 has 1/ε∞ of exact exchange, and HISS is a double range-separated hybrid. \"HSE06, relaxed\" is no single point, but has each structure converged again in HSE06. At each charge DFT relaxed starting structures about the site, and for a full shell that stayed there a learned potential proposed more. The lowest form at the site was taken, which needn't be the lowest in the cell. Where hops were searched, it then settled, step by step, into any lower minimum that it reaches with its electrons kept, either over less than 0.2 eV or, if that minimum is no hop away, by a way no higher than its lowest hop. Values are for the settled form unless they say otherwise. H was searched throughout one sphere, of radius 3.5 Å about an O, so its forms lie at different places. At +1 it's a hydroxyl. At −1 it was searched as H⁻ on metal, and separately as a hydroxyl beside two electrons that metals trap within 4.2 Å of the H, and a level takes the lower of those in each method unless it says otherwise. That second search mostly began by drawing two metals together as the O between them made way. It had no learned potential, hops or settling, so how fast its form arises is unknown, and charge 0 wasn't started from it. A hop moves an O or H by over 1.5 Å to another site, or changes what an H is bonded to. It keeps any trapped electrons at every minimum and saddle on its way, and in r²SCAN has a barrier back of at least 0.15 eV. Its barrier is r²SCAN's highest saddle over the start, with no zero-point energy or correction for images. Where it has several, those within 0.1 eV of that one were tested too, and some lower ones, as where its prefactor is large. Its rate adds the waiting time over any of them that lengthens the wait by a quarter or more in some method. An untested one may still be the slowest. A rate is along that one way, and counts no time in any minimum but the start. A hop's end may fall further. A single hop may be undone, so these aren't the activation energies of diffusion. A hop is a site's lowest of its sort in r²SCAN, even where the defect would sooner ionise. A site has no value where none of that sort was converged, and may have none where its search suggests a lower one, so those that have one needn't be typical. Nor has it one in a method in which the hop is shallow, with a filled level at its start or a counted saddle over the conduction edge or within 0.3 eV of it. Rates are from harmonic transition-state theory with quantum modes and no thermal expansion, times Skodje and Truhlar's tunnelling factor for a parabolic barrier. A prefactor is one saddle's rate divided by exp(−barrier/kT), so it includes the zero-point energy, which the barrier leaves out. Every method's rate has r²SCAN's prefactor, in which any other mode within 15 cm⁻¹ of zero counts as 15. Two sites of a cell that give the same values, as where they lead to one form, count once. The methods share their sites, so they can agree on a difference that is only the sites' scatter, and the margin is only about one standard error of a difference. Against the RPA at the same structures, 36 barriers of defects with H were on average 12% lower in r²SCAN, and 7 to 8% in HSE06 and DD-PBE0, while HISS's scattered by 12%. For 24 of bare vacancies, the root mean square difference was 5% in HSE06 and DD-PBE0, 10% in r²SCAN and 14% in HISS. Converged again in cells eight times as large, in r²SCAN at the lower cutoff, 61 barriers moved by 0.10 eV (root mean square; 12% of their mean), and most where the defect rearranges the film widely. Nine more had saddles whose filled level lay over r²SCAN's conduction edge or within 0.3 eV of it, and at least four of those ionised. Even with their electrons kept at the defect, the nine fell by 25% on average (17% in HSE06 at those structures), and two by over 75%. We found no measurement of single hops in a film, or of H⁻'s, so only H⁺'s long-range diffusion was tested. For H⁺ in crystalline In₂O₃, HSE06's diffusivity at 450 °C was 6 times the measured one, within our bar of 30 times, but its activation energy was 44% (0.21 eV) too high, which misses our bar of 25%. In amorphous InGaZnO₄, HSE06's diffusivity (a geometric mean of eight cells) was off from four measured ones by a factor of 12 (from the logarithms' root mean square), within the bar of 30, being about 12 times too low at 100 °C and 19 times too high at 400. Its activation energy was 54% (0.44 eV) over the slope through those four, which misses the bar of 25%, and the other methods' were 46 to 68% over. The search was widened after the first comparison, in which HSE06 had a factor of 14 and 61%. The four are from one study, by way of a later paper's figure, of films rich in H whose ratio we took to be 1:1:1, and don't lie on one line: deuterium's slope up to 200 °C is 0.89 eV, and H's from 300 °C is 1.29. In crystalline ZnO, where we set no bar as measured slopes disagree, HSE06's diffusivity at 300 °C was about 85 times two measured ones, which traps may lower. Models of films' anneals and transistors' drift that were built on like calculations have missed their tests against measurements."}, {"for": ["Ga:Sn = 1:1, in cells of 154 atoms, cooled at 30 K/ps", "SnO₂, in cells of 156 atoms, cooled at 30 K/ps"], "about": "Plane-wave PAW DFT, in periodic amorphous cells of 52 to 72 metal atoms that a learned potential quenched and r²SCAN relaxed. r²SCAN found the structures, and the hybrids are single points there. DD-PBE0 has 1/ε∞ of exact exchange, and HISS is a double range-separated hybrid. \"HSE06, relaxed\" is no single point, but has each structure converged again in HSE06. At each charge DFT relaxed starting structures about the site, and for a full shell that stayed there a learned potential proposed more. The lowest form at the site was taken, which needn't be the lowest in the cell. Where hops were searched, it then settled, step by step, into any lower minimum that it reaches with its electrons kept, either over less than 0.2 eV or, if that minimum is no hop away, by a way no higher than its lowest hop. Values are for the settled form unless they say otherwise. H was searched throughout one sphere, of radius 3.5 Å about an O, so its forms lie at different places. At +1 it's a hydroxyl. At −1 it was searched as H⁻ on metal, and separately as a hydroxyl beside two electrons that metals trap within 4.2 Å of the H, and a level takes the lower of those in each method unless it says otherwise. That second search mostly began by drawing two metals together as the O between them made way, or by making room for a lone pair on any Sn, Sb or Ge. It had no learned potential, hops or settling, so how fast its form arises is unknown, and charge 0 wasn't started from it. A hop moves an O or H by over 1.5 Å to another site, or changes what an H is bonded to. It keeps any trapped electrons at every minimum and saddle on its way, and in r²SCAN has a barrier back of at least 0.15 eV. Its barrier is r²SCAN's highest saddle over the start, with no zero-point energy or correction for images. Where it has several, those within 0.1 eV of that one were tested too, and some lower ones, as where its prefactor is large. Its rate adds the waiting time over any of them that lengthens the wait by a quarter or more in some method. An untested one may still be the slowest. A rate is along that one way, and counts no time in any minimum but the start. A hop's end may fall further. A single hop may be undone, so these aren't the activation energies of diffusion. A hop is a site's lowest of its sort in r²SCAN, even where the defect would sooner ionise. A site has no value where none of that sort was converged, and may have none where its search suggests a lower one, so those that have one needn't be typical. Nor has it one in a method in which the hop is shallow, with a filled level at its start or a counted saddle over the conduction edge or within 0.3 eV of it. Rates are from harmonic transition-state theory with quantum modes and no thermal expansion, times Skodje and Truhlar's tunnelling factor for a parabolic barrier. A prefactor is one saddle's rate divided by exp(−barrier/kT), so it includes the zero-point energy, which the barrier leaves out. Every method's rate has r²SCAN's prefactor, in which any other mode within 15 cm⁻¹ of zero counts as 15. Two sites of a cell that give the same values, as where they lead to one form, count once. The methods share their sites, so they can agree on a difference that is only the sites' scatter, and the margin is only about one standard error of a difference. A random sample of defects was repeated, across some tens of amorphous oxides of In or Sn with various other cations. Against the RPA at the same structures, 227 barriers differed by 14% of their mean in r²SCAN, 8% in HSE06, 7% in DD-PBE0 and 18% in HISS (root mean squares). On average r²SCAN's were 7% lower, and HISS's 7% higher. The following tests are of the same methods in amorphous In–Ga–Zn oxides, and not in this film. Converged again in cells eight times as large, in r²SCAN at the lower cutoff, 61 barriers moved by 0.10 eV (root mean square; 12% of their mean), and most where the defect rearranges the film widely. Nine more had saddles whose filled level lay over r²SCAN's conduction edge or within 0.3 eV of it, and at least four of those ionised. Even with their electrons kept at the defect, the nine fell by 25% on average (17% in HSE06 at those structures), and two by over 75%. Nothing that this method gives for defects in this film has been checked against measurements. Against six measured amorphous oxides with Sn or Mg, HSE06's gaps were on average 31% too narrow, and HISS's and DD-PBE0's 12 and 15% off (root mean squares). What follows is of the same method in oxides of In, Ga and Zn alone. We found no measurement of single hops in a film, or of H⁻'s, so only H⁺'s long-range diffusion was tested. For H⁺ in crystalline In₂O₃, HSE06's diffusivity at 450 °C was 6 times the measured one, within our bar of 30 times, but its activation energy was 44% (0.21 eV) too high, which misses our bar of 25%. In amorphous InGaZnO₄, HSE06's diffusivity (a geometric mean of eight cells) was off from four measured ones by a factor of 12 (from the logarithms' root mean square), within the bar of 30, being about 12 times too low at 100 °C and 19 times too high at 400. Its activation energy was 54% (0.44 eV) over the slope through those four, which misses the bar of 25%, and the other methods' were 46 to 68% over. The search was widened after the first comparison, in which HSE06 had a factor of 14 and 61%. The four are from one study, by way of a later paper's figure, of films rich in H whose ratio we took to be 1:1:1, and don't lie on one line: deuterium's slope up to 200 °C is 0.89 eV, and H's from 300 °C is 1.29. In crystalline ZnO, where we set no bar as measured slopes disagree, HSE06's diffusivity at 300 °C was about 85 times two measured ones, which traps may lower. Models of films' anneals and transistors' drift that were built on like calculations have missed their tests against measurements."}], "members": [{"member": "Ga₂O₃, in cells of 180 atoms, cooled at 10 K/ps", "note": "Over 23 of 32 sites, with a standard error of about 0.60.", "r²SCAN": 4.2, "HSE06": 3.8, "DD-PBE0": 3.3, "HISS": 2.3, "HSE06, relaxed": 3.8}, {"member": "Ga:Sn = 1:1, in cells of 154 atoms, cooled at 30 K/ps", "note": "Over 4 of 12 sites, with a standard error of about 0.98. At 1 of the 12 sites the hop is too fast for the theory in some method, and the mean takes its formula's rate all the same, up to kT/h.", "r²SCAN": 9.4, "HSE06": 8.9, "DD-PBE0": 8.6, "HISS": 7.1, "HSE06, relaxed": 8.9}, {"member": "SnO₂, in cells of 156 atoms, cooled at 30 K/ps", "note": "Over 4 of 18 sites, with a standard error of about 1.61. In r²SCAN the defect would probably ionise first at 1 of them, and the hop is shallow at 1 of them, where a larger cell would probably lower its barrier.", "HSE06": 8.3, "DD-PBE0": 8.2, "HISS": 7.5, "HSE06, relaxed": 8.3}], "agreement": {"margin": 2.28, "all methods": {"on_each_member's_sign": {"agree": 3, "disagree": 0}, "on_each_pair's_order": {"agree": 2, "disagree": 0, "too_close_to_tell": 1}}, "DD-PBE0 against HSE06": {"on_each_member's_sign": {"agree": 3, "disagree": 0}, "on_each_pair's_order": {"agree": 2, "disagree": 0, "too_close_to_tell": 1}, "mean_difference": -0.3, "mean_absolute_difference_as_percent_of_the_mean_size": 4.3, "mean_absolute_difference_in_changes_between_members_as_percent_of_their_mean_size": 7.8}, "HISS against HSE06": {"on_each_member's_sign": {"agree": 3, "disagree": 0}, "on_each_pair's_order": {"agree": 2, "disagree": 0, "too_close_to_tell": 1}, "mean_difference": -1.37, "mean_absolute_difference_as_percent_of_the_mean_size": 19.5, "mean_absolute_difference_in_changes_between_members_as_percent_of_their_mean_size": 19.6}, "HSE06, relaxed against HSE06": {"on_each_member's_sign": {"agree": 3, "disagree": 0}, "on_each_pair's_order": {"agree": 2, "disagree": 0, "too_close_to_tell": 1}, "mean_difference": 0.0, "mean_absolute_difference_as_percent_of_the_mean_size": 0.0, "mean_absolute_difference_in_changes_between_members_as_percent_of_their_mean_size": 0.0}, "r²SCAN against HSE06": {"on_each_member's_sign": {"agree": 2, "disagree": 0}, "on_each_pair's_order": {"agree": 1, "disagree": 0}, "mean_difference": 0.45, "mean_absolute_difference_as_percent_of_the_mean_size": 7.1, "mean_absolute_difference_in_changes_between_members_as_percent_of_their_mean_size": 2.0}}}]}